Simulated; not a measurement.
{"material": "Ba in hcp Co at 600 K", "family": "solutes at the grain boundaries of liners, plugs and other chip metals", "design": {"metal": "hcp Co", "solute": "Ba", "kelvin": 600}, "subject": "A solute's segregation to high-angle grain boundaries of a metal", "method": "The DFT code: r²SCAN with PAW at 420 eV and Gaussian smearing of 0.2 eV, extrapolated to none, with spin where the host is Co, and a starting spin on solutes that may keep one. One solute lies in a crystal of 96 to 128 atoms, or at one of three high-angle boundaries in a periodic bicrystal of 80 to 112. The learned potential PET-OMat (or PET-MAD, for Ti, and for O and F in Co, Mo and W) picks up to four sites at each, and DFT relaxes them. The boundaries' widths, the harmonic vibrations and the thermal expansion come from such a potential. White and Coghlan's isotherm combines the sites. Each energy is corrected, from DFT's stress, for the strain that the cell would release if the grain could swell or the boundary widen. The boundary's stiffness is the potential's.", "check_against_measurements": {"summary": "No usable free energy of one solute was found measured in any of these metals, so the checks are on others. On fourteen pairs in Cu, Ni, Al, Pt and Nb, the change between two solutes was 0.28 eV off, against 0.46 for predicting no change, and on ten in Fe it was 0.55 against 0.35, mostly since P and S were 1.1 and 0.7 eV too strong, with nearly every large change in the right direction. The measured values were about 0.6 of ours, so the error grows with the strength. Four pairs in hcp metals were checked, which is too few for a verdict. Ca and Y in Mg (−0.37 and −0.25 eV) were near the −0.32 and −0.27 that we derived from single boundaries' profiles (Mouhib 2024, whose own value from the peak is about −0.16, and Robson 2016). Co and Cr in Zr were too strong by 1.2 and 0.5 eV, against tracer diffusion's −0.07 and 0 (Corvalán Moya 2007), and the cause is unchecked. In an as-grown Ru film, which needn't be at equilibrium, one impurity that segregates in our calculation wasn't enriched at the boundaries (Wang and co-workers). Nothing checks the deepest site or the added volume, and the clean boundaries' energies, which the reports print, failed a check against hot metals, by threefold in W and Mo.", "properties": {"free energy of segregation to the boundaries": {"bar": "unchecked", "least_change_taken_as_resolved": "0.7 eV"}}, "failed": {"a clean boundary's energy": "an error in a change of 0.60 in the logarithm, against a bar of 0.30 and 0.50 for predicting no change"}}, "limits": "Three ordered boundaries stand for a polycrystal's. The sites fill independently, so solutes neither attract nor repel one another, beyond their own images 5 to 10 Å away. Whether the solute would dissolve or precipitate isn't tested. A site is set aside if the boundary rebuilds around it and stays so without the solute. In the small cell one grain can slide about 1 Å towards a solute. Such sites are kept, and their number is rough. A solute with no preference comes out near −0.05 eV, since the sites that are counted can make several monolayers. The boundaries in Ti, hcp Co and Au include twins or other boundaries of low energy, since some that are more general rebuild in the potential. r²SCAN in the DFT code gives hcp Co a fault of −75 mJ/m², against a measured 27 (Korner 1983), and magnetises Pd, which is held nonmagnetic here. The causes are unchecked. A solute with spin starts from one state in each cell, and no lower one is sought. In test cells of non-magnetic metals, of which only Cu's had a grain boundary, other starts lowered none by more than 0.13 eV, except Co in Au (0.7 eV). At the twist boundaries of Ti and hcp Co, the k-mesh lacks some of the cell's symmetry along its long axis, which the DFT code may warn of. The effect wasn't measured.", "values": [{"property": "volume that one dissolved atom adds", "value": 17.338, "unit": "Å³"}, {"property": "free energy of segregation to the boundaries", "value": -1.233, "unit": "eV"}, {"property": "segregation energy at the deepest site that was calculated", "value": -1.059, "unit": "eV"}], "free_energy_of_segregation_eV_by_kelvin": {"400": -1.173, "500": -1.203, "600": -1.233, "700": -1.263, "800": -1.293, "900": -1.324}, "report": "Co is hcp here, with a = 2.471 Å, c = 4.017 Å and a bulk modulus of 233 GPa, and is ferromagnetic, with 1.88 µB an atom.\nIn the grain, Ba (in place of one Co, 12 neighbours at 2.62–2.66 Å and the next at 3.47) changes the volume by +17.34 Å³, or +163% of one Co atom's. The learned potential PET-OMat relaxed that cell, and r²SCAN relaxed it further.\nThe energy to move one Ba from the grain to each site, without vibrations, so that a negative one attracts it. The learned potential PET-OMat picked and first relaxed these sites, and r²SCAN in the DFT code relaxed them further wherever its forces asked for that. A site's number names a place in that clean boundary, and is the same for every solute in this metal. Its count can take in other sites that are nearly alike.\n  (11-22) twin, clean 0.46 J/m² at 0 K:\n    -1.06 eV, counted as 19.8 sites/nm² (in place of one Co, 0.7 Å from site 2, with like sites only 2.46 Å apart, 16 neighbours at 2.47–3.36 Å and the next at 3.66)\n    -1.03 eV, counted as 19.8 sites/nm² (in place of one Co, 0.2 Å from site 1, with like sites only 2.31 Å apart, 11 neighbours at 2.46–2.86 Å and the next at 3.13)\n    -0.86 eV, counted as 9.9 sites/nm² (in place of one Co, 0.2 Å from site 3, with like sites only 2.48 Å apart, 12 neighbours at 2.63–2.82 Å and the next at 3.33)\n    Sites set aside, since the metal stayed rebuilt in the potential once the solute was gone: 1.\n  (10-13) twin, clean 0.31 J/m² at 0 K:\n    -0.96 eV, counted as 5.3 sites/nm² (in place of one Co, 0.1 Å from site 4, with like sites only 2.47 Å apart, 12 neighbours at 2.58–2.82 Å and the next at 3.39)\n    -0.46 eV, counted as 5.3 sites/nm² (in place of one Co, 0.3 Å from site 1, with like sites only 2.33 Å apart, 11 neighbours at 2.50–2.80 Å and the next at 3.30)\n    -0.42 eV, counted as 5.3 sites/nm² (in place of one Co, 0.3 Å from site 1, with like sites only 2.33 Å apart, 11 neighbours at 2.48–2.80 Å and the next at 3.30)\n  Σ7(0001) twist, clean 0.39 J/m² at 0 K:\n    -0.70 eV, counted as 16.2 sites/nm² (in place of one Co, 0.4 Å from site 1, with like sites only 2.26 Å apart, 10 neighbours at 2.43–2.78 Å and the next at 3.18)\n    Sites set aside, since the metal stayed rebuilt in the potential once the solute was gone: 2.\nTo the three boundaries together, at 600 K and a quarter of a monolayer, the free energy of segregation is -1.23 eV. It would be -1.02 without the vibrations and thermal expansion, which are the learned potential's, on the structures that it relaxed.\nThe isotherm gives every solute a lone atom's energy, even on neighbouring sites. If only every second one could fill where like sites are marked as close, and no site but those listed, the free energy would be -1.19 eV.", "cells": [{"cell": "clean grain", "dft_version": "0.2.0", "k_mesh": [7, 7, 5], "energy_eV": -492626.2541884353, "stress_GPa": [[-0.0817, 0.0, -0.0], [0.0, -0.0817, -0.0], [-0.0, -0.0, -0.3744]], "total_site_moment_bohr_magnetons": 180.86, "start_made_by": "the ideal lattice", "start_angstrom": {"symbols": ["Co", "Co", "Co", "Co", "Co", "Co", "Co", "Co", "Co", "Co", "Co", "Co", "Co", "Co", "Co", "Co", "Co", "Co", "Co", "Co", "Co", "Co", "Co", "Co", "Co", "Co", "Co", "Co", "Co", "Co", "Co", "Co", "Co", "Co", "Co", "Co", "Co", "Co", "Co", "Co", "Co", "Co", "Co", "Co", "Co", "Co", "Co", "Co", "Co", "Co", "Co", "Co", "Co", "Co", "Co", "Co", "Co", "Co", "Co", "Co", "Co", "Co", "Co", "Co", "Co", "Co", "Co", "Co", "Co", "Co", "Co", "Co", "Co", "Co", "Co", "Co", "Co", "Co", "Co", "Co", "Co", "Co", "Co", "Co", "Co", "Co", "Co", "Co", "Co", "Co", "Co", "Co", "Co", "Co", "Co", "Co"], "cell": [[9.8848, 0.0, 0.0], [-4.9424, 8.560488, 0.0], [0.0, 0.0, 12.0507]], "positions": [[0.0, 0.0, 0.0], [0.0, 1.426748, 2.00845], [0.0, 0.0, 4.0169], [0.0, 1.426748, 6.02535], [0.0, 0.0, 8.0338], [0.0, 1.426748, 10.04225], [-1.2356, 2.140122, 0.0], [-1.2356, 3.56687, 2.00845], [-1.2356, 2.140122, 4.0169], [-1.2356, 3.56687, 6.02535], [-1.2356, 2.140122, 8.0338], [-1.2356, 3.56687, 10.04225], [-2.4712, 4.280244, 0.0], [-2.4712, 5.706992, 2.00845], [-2.4712, 4.280244, 4.0169], [-2.4712, 5.706992, 6.02535], [-2.4712, 4.280244, 8.0338], [-2.4712, 5.706992, 10.04225], [-3.7068, 6.420366, 0.0], [-3.7068, 7.847114, 2.00845], [-3.7068, 6.420366, 4.0169], [-3.7068, 7.847114, 6.02535], [-3.7068, 6.420366, 8.0338], [-3.7068, 7.847114, 10.04225], [2.4712, 0.0, 0.0], [2.4712, 1.426748, 2.00845], [2.4712, 0.0, 4.0169], [2.4712, 1.426748, 6.02535], [2.4712, 0.0, 8.0338], [2.4712, 1.426748, 10.04225], [1.2356, 2.140122, 0.0], [1.2356, 3.56687, 2.00845], [1.2356, 2.140122, 4.0169], [1.2356, 3.56687, 6.02535], [1.2356, 2.140122, 8.0338], [1.2356, 3.56687, 10.04225], [0.0, 4.280244, 0.0], [0.0, 5.706992, 2.00845], [0.0, 4.280244, 4.0169], [0.0, 5.706992, 6.02535], [0.0, 4.280244, 8.0338], [0.0, 5.706992, 10.04225], [-1.2356, 6.420366, 0.0], [-1.2356, 7.847114, 2.00845], [-1.2356, 6.420366, 4.0169], [-1.2356, 7.847114, 6.02535], [-1.2356, 6.420366, 8.0338], [-1.2356, 7.847114, 10.04225], [4.9424, 0.0, 0.0], [4.9424, 1.426748, 2.00845], [4.9424, 0.0, 4.0169], [4.9424, 1.426748, 6.02535], [4.9424, 0.0, 8.0338], [4.9424, 1.426748, 10.04225], [3.7068, 2.140122, 0.0], [3.7068, 3.56687, 2.00845], [3.7068, 2.140122, 4.0169], [3.7068, 3.56687, 6.02535], [3.7068, 2.140122, 8.0338], [3.7068, 3.56687, 10.04225], [2.4712, 4.280244, 0.0], [2.4712, 5.706992, 2.00845], [2.4712, 4.280244, 4.0169], [2.4712, 5.706992, 6.02535], [2.4712, 4.280244, 8.0338], [2.4712, 5.706992, 10.04225], [1.2356, 6.420366, 0.0], [1.2356, 7.847114, 2.00845], [1.2356, 6.420366, 4.0169], [1.2356, 7.847114, 6.02535], [1.2356, 6.420366, 8.0338], [1.2356, 7.847114, 10.04225], [7.4136, 0.0, 0.0], [7.4136, 1.426748, 2.00845], [7.4136, 0.0, 4.0169], [7.4136, 1.426748, 6.02535], [7.4136, 0.0, 8.0338], [7.4136, 1.426748, 10.04225], [6.178, 2.140122, 0.0], [6.178, 3.56687, 2.00845], [6.178, 2.140122, 4.0169], [6.178, 3.56687, 6.02535], [6.178, 2.140122, 8.0338], [6.178, 3.56687, 10.04225], [4.9424, 4.280244, 0.0], [4.9424, 5.706992, 2.00845], [4.9424, 4.280244, 4.0169], [4.9424, 5.706992, 6.02535], [4.9424, 4.280244, 8.0338], [4.9424, 5.706992, 10.04225], [3.7068, 6.420366, 0.0], [3.7068, 7.847114, 2.00845], [3.7068, 6.420366, 4.0169], [3.7068, 7.847114, 6.02535], [3.7068, 6.420366, 8.0338], [3.7068, 7.847114, 10.04225]]}, "relaxed_by_dft_angstrom": {"symbols": ["Co", "Co", "Co", "Co", "Co", "Co", "Co", "Co", "Co", "Co", "Co", "Co", "Co", "Co", "Co", "Co", "Co", "Co", "Co", "Co", "Co", "Co", "Co", "Co", "Co", "Co", "Co", "Co", "Co", "Co", "Co", "Co", "Co", "Co", "Co", "Co", "Co", "Co", "Co", "Co", "Co", "Co", "Co", "Co", "Co", "Co", "Co", "Co", "Co", "Co", "Co", "Co", "Co", "Co", "Co", "Co", "Co", "Co", "Co", "Co", "Co", "Co", "Co", "Co", "Co", "Co", "Co", "Co", "Co", "Co", "Co", "Co", "Co", "Co", "Co", "Co", "Co", "Co", "Co", "Co", "Co", "Co", "Co", "Co", "Co", "Co", "Co", "Co", "Co", "Co", "Co", "Co", "Co", "Co", "Co", "Co"], "cell": [[9.8848, 0.0, 0.0], [-4.9424, 8.560488, 0.0], [0.0, 0.0, 12.0507]], "positions": [[-0.0, 0.0, -0.0], [-0.0, 1.426748, 2.00845], [-0.0, 0.0, 4.0169], [-0.0, 1.426748, 6.02535], [-0.0, 0.0, 8.0338], [-0.0, 1.426748, 10.04225], [-1.2356, 2.140122, -0.0], [-1.2356, 3.56687, 2.00845], [-1.2356, 2.140122, 4.0169], [-1.2356, 3.56687, 6.02535], [-1.2356, 2.140122, 8.0338], [-1.2356, 3.56687, 10.04225], [-2.4712, 4.280244, -0.0], [-2.4712, 5.706992, 2.00845], [-2.4712, 4.280244, 4.0169], [-2.4712, 5.706992, 6.02535], [-2.4712, 4.280244, 8.0338], [-2.4712, 5.706992, 10.04225], [-3.7068, 6.420366, -0.0], [-3.7068, 7.847114, 2.00845], [-3.7068, 6.420366, 4.0169], [-3.7068, 7.847114, 6.02535], [-3.7068, 6.420366, 8.0338], [-3.7068, 7.847114, 10.04225], [2.4712, 0.0, -0.0], [2.4712, 1.426748, 2.00845], [2.4712, 0.0, 4.0169], [2.4712, 1.426748, 6.02535], [2.4712, 0.0, 8.0338], [2.4712, 1.426748, 10.04225], [1.2356, 2.140122, -0.0], [1.2356, 3.56687, 2.00845], [1.2356, 2.140122, 4.0169], [1.2356, 3.56687, 6.02535], [1.2356, 2.140122, 8.0338], [1.2356, 3.56687, 10.04225], [-0.0, 4.280244, -0.0], [-0.0, 5.706992, 2.00845], [-0.0, 4.280244, 4.0169], [-0.0, 5.706992, 6.02535], [-0.0, 4.280244, 8.0338], [-0.0, 5.706992, 10.04225], [-1.2356, 6.420366, -0.0], [-1.2356, 7.847114, 2.00845], [-1.2356, 6.420366, 4.0169], [-1.2356, 7.847114, 6.02535], [-1.2356, 6.420366, 8.0338], [-1.2356, 7.847114, 10.04225], [4.9424, 0.0, -0.0], [4.9424, 1.426748, 2.00845], [4.9424, 0.0, 4.0169], [4.9424, 1.426748, 6.02535], [4.9424, 0.0, 8.0338], [4.9424, 1.426748, 10.04225], [3.7068, 2.140122, -0.0], [3.7068, 3.56687, 2.00845], [3.7068, 2.140122, 4.0169], [3.7068, 3.56687, 6.02535], [3.7068, 2.140122, 8.0338], [3.7068, 3.56687, 10.04225], [2.4712, 4.280244, -0.0], [2.4712, 5.706992, 2.00845], [2.4712, 4.280244, 4.0169], [2.4712, 5.706992, 6.02535], [2.4712, 4.280244, 8.0338], [2.4712, 5.706992, 10.04225], [1.2356, 6.420366, -0.0], [1.2356, 7.847114, 2.00845], [1.2356, 6.420366, 4.0169], [1.2356, 7.847114, 6.02535], [1.2356, 6.420366, 8.0338], [1.2356, 7.847114, 10.04225], [7.4136, 0.0, -0.0], [7.4136, 1.426748, 2.00845], [7.4136, 0.0, 4.0169], [7.4136, 1.426748, 6.02535], [7.4136, 0.0, 8.0338], [7.4136, 1.426748, 10.04225], [6.178, 2.140122, -0.0], [6.178, 3.56687, 2.00845], [6.178, 2.140122, 4.0169], [6.178, 3.56687, 6.02535], [6.178, 2.140122, 8.0338], [6.178, 3.56687, 10.04225], [4.9424, 4.280244, -0.0], [4.9424, 5.706992, 2.00845], [4.9424, 4.280244, 4.0169], [4.9424, 5.706992, 6.02535], [4.9424, 4.280244, 8.0338], [4.9424, 5.706992, 10.04225], [3.7068, 6.420366, -0.0], [3.7068, 7.847114, 2.00845], [3.7068, 6.420366, 4.0169], [3.7068, 7.847114, 6.02535], [3.7068, 6.420366, 8.0338], [3.7068, 7.847114, 10.04225]]}}, {"cell": "grain with one Ba", "site": "in place of one Co, 12 neighbours at 2.62–2.66 Å and the next at 3.47", "energy_from_the_grain_eV": 0.0, "dft_version": "0.2.0", "k_mesh": [7, 7, 5], "energy_eV": -493453.29233957996, "stress_GPa": [[-3.9924, 0.0, -0.0], [0.0, -3.9924, -0.0], [-0.0, -0.0, -4.4177]], "total_site_moment_bohr_magnetons": 177.78, "start_made_by": "relaxation in the learned potential PET-OMat", "start_angstrom": {"symbols": ["Ba", "Co", "Co", "Co", "Co", "Co", "Co", "Co", "Co", "Co", "Co", "Co", "Co", "Co", "Co", "Co", "Co", "Co", "Co", "Co", "Co", "Co", "Co", "Co", "Co", "Co", "Co", "Co", "Co", "Co", "Co", "Co", "Co", "Co", "Co", "Co", "Co", "Co", "Co", "Co", "Co", "Co", "Co", "Co", "Co", "Co", "Co", "Co", "Co", "Co", "Co", "Co", "Co", "Co", "Co", "Co", "Co", "Co", "Co", "Co", "Co", "Co", "Co", "Co", "Co", "Co", "Co", "Co", "Co", "Co", "Co", "Co", "Co", "Co", "Co", "Co", "Co", "Co", "Co", "Co", "Co", "Co", "Co", "Co", "Co", "Co", "Co", "Co", "Co", "Co", "Co", "Co", "Co", "Co", "Co", "Co"], "cell": [[9.8848, 0.0, 0.0], [-4.9424, 8.560488, 0.0], [0.0, 0.0, 12.0507]], "positions": [[0.000944, 0.003896, 0.004883], [0.000944, 1.526765, 2.186431], [0.000944, 0.003896, 4.052811], [0.000944, 1.436109, 6.030233], [0.000944, 0.003896, 8.007656], [0.000944, 1.526765, 9.874035], [-1.312083, 2.281966, 0.004883], [-1.237844, 3.586436, 2.03516], [-1.255989, 2.155873, 4.059039], [-1.233096, 3.581668, 6.030233], [-1.255989, 2.155873, 8.001427], [-1.237844, 3.586436, 10.025306], [-2.460688, 4.289665, 0.004883], [-2.45828, 5.700293, 2.03516], [-2.473429, 4.282308, 4.031031], [-2.460035, 5.706788, 6.030233], [-2.473429, 4.282308, 8.029435], [-2.45828, 5.700293, 10.025306], [-3.625103, 6.288235, 0.004883], [-3.622613, 7.80295, 2.186431], [-3.706256, 6.39986, 4.059039], [-3.701124, 7.848278, 6.030233], [-3.706256, 6.39986, 8.001427], [-3.622613, 7.80295, 9.874035], [2.630324, 0.001976, 0.004883], [2.462671, 1.425175, 2.006818], [2.493077, 0.016444, 4.059039], [2.482335, 1.436528, 6.030233], [2.493077, 0.016444, 8.001427], [2.462671, 1.425175, 10.053648], [1.313971, 2.281966, 0.004883], [1.239732, 3.586436, 2.03516], [1.257877, 2.155873, 4.059039], [1.234984, 3.581668, 6.030233], [1.257877, 2.155873, 8.001427], [1.239732, 3.586436, 10.025306], [0.000944, 4.295188, 0.004883], [0.000944, 5.710888, 2.018782], [0.000944, 4.287069, 4.028205], [0.000944, 5.710888, 6.030233], [0.000944, 4.287069, 8.032261], [0.000944, 5.710888, 10.041685], [-1.225088, 6.418739, 0.004883], [-1.219492, 7.845937, 2.03516], [-1.232119, 6.422798, 4.028205], [-1.225995, 7.844209, 6.030233], [-1.232119, 6.422798, 8.032261], [-1.219492, 7.845937, 10.025306], [4.943344, -0.007152, 0.004883], [4.943344, 1.427937, 2.015076], [4.943344, 0.007561, 4.031031], [4.943344, 1.433481, 6.030233], [4.943344, 0.007561, 8.029435], [4.943344, 1.427937, 10.045391], [3.721001, 2.151673, 0.004883], [3.705399, 3.57212, 2.015076], [3.711577, 2.146231, 4.013403], [3.710201, 3.569348, 6.030233], [3.711577, 2.146231, 8.047063], [3.705399, 3.57212, 10.045391], [2.462576, 4.289665, 0.004883], [2.460168, 5.700293, 2.03516], [2.475317, 4.282308, 4.031031], [2.461923, 5.706788, 6.030233], [2.475317, 4.282308, 8.029435], [2.460168, 5.700293, 10.025306], [1.226976, 6.418739, 0.004883], [1.22138, 7.845937, 2.03516], [1.234008, 6.422798, 4.028205], [1.227883, 7.844209, 6.030233], [1.234008, 6.422798, 8.032261], [1.22138, 7.845937, 10.025306], [7.256364, 0.001976, 0.004883], [7.424017, 1.425175, 2.006818], [7.393611, 0.016444, 4.059039], [7.404353, 1.436528, 6.030233], [7.393611, 0.016444, 8.001427], [7.424017, 1.425175, 10.053648], [6.165687, 2.151673, 0.004883], [6.181289, 3.57212, 2.015076], [6.175111, 2.146231, 4.013403], [6.176487, 3.569348, 6.030233], [6.175111, 2.146231, 8.047063], [6.181289, 3.57212, 10.045391], [4.943344, 4.268832, 0.004883], [4.943344, 5.721827, 2.006818], [4.943344, 4.279715, 4.013403], [4.943344, 5.699121, 6.030233], [4.943344, 4.279715, 8.047063], [4.943344, 5.721827, 10.053648], [3.626991, 6.288235, 0.004883], [3.624501, 7.80295, 2.186431], [3.708144, 6.39986, 4.059039], [3.703012, 7.848278, 6.030233], [3.708144, 6.39986, 8.001427], [3.624501, 7.80295, 9.874035]]}, "relaxed_by_dft_angstrom": {"symbols": ["Ba", "Co", "Co", "Co", "Co", "Co", "Co", "Co", "Co", "Co", "Co", "Co", "Co", "Co", "Co", "Co", "Co", "Co", "Co", "Co", "Co", "Co", "Co", "Co", "Co", "Co", "Co", "Co", "Co", "Co", "Co", "Co", "Co", "Co", "Co", "Co", "Co", "Co", "Co", "Co", "Co", "Co", "Co", "Co", "Co", "Co", "Co", "Co", "Co", "Co", "Co", "Co", "Co", "Co", "Co", "Co", "Co", "Co", "Co", "Co", "Co", "Co", "Co", "Co", "Co", "Co", "Co", "Co", "Co", "Co", "Co", "Co", "Co", "Co", "Co", "Co", "Co", "Co", "Co", "Co", "Co", "Co", "Co", "Co", "Co", "Co", "Co", "Co", "Co", "Co", "Co", "Co", "Co", "Co", "Co", "Co"], "cell": [[9.8848, 0.0, 0.0], [-4.9424, 8.560488, 0.0], [0.0, 0.0, 12.0507]], "positions": [[0.000944, 0.003896, 0.004883], [0.000944, 1.515812, 2.187735], [0.000944, 0.003896, 4.055784], [0.000944, 1.445081, 6.030233], [0.000944, 0.003896, 8.004682], [0.000944, 1.515812, 9.872731], [-1.298877, 2.27634, 0.004883], [-1.23835, 3.590405, 2.028602], [-1.258633, 2.155332, 4.054573], [-1.230502, 3.582792, 6.030233], [-1.258633, 2.155332, 8.005893], [-1.23835, 3.590405, 10.031864], [-2.466509, 4.286304, 0.004883], [-2.455096, 5.69787, 2.028602], [-2.474416, 4.281738, 4.034384], [-2.457764, 5.708473, 6.030233], [-2.474416, 4.281738, 8.026082], [-2.455096, 5.69787, 10.031864], [-3.623372, 6.302485, 0.004883], [-3.632099, 7.808427, 2.187735], [-3.708047, 6.397841, 4.054573], [-3.693354, 7.843792, 6.030233], [-3.708047, 6.397841, 8.005893], [-3.632099, 7.808427, 9.872731], [2.618848, -0.006648, 0.004883], [2.460756, 1.424069, 2.000993], [2.49393, 0.019004, 4.054573], [2.481631, 1.436122, 6.030233], [2.49393, 0.019004, 8.005893], [2.460756, 1.424069, 10.059473], [1.300765, 2.27634, 0.004883], [1.240238, 3.590405, 2.028602], [1.260521, 2.155332, 4.054573], [1.23239, 3.582792, 6.030233], [1.260521, 2.155332, 8.005893], [1.240238, 3.590405, 10.031864], [0.000944, 4.315559, 0.004883], [0.000944, 5.710888, 2.038736], [0.000944, 4.282769, 4.037122], [0.000944, 5.710888, 6.030233], [0.000944, 4.282769, 8.023344], [0.000944, 5.710888, 10.02173], [-1.207447, 6.408553, 0.004883], [-1.215802, 7.844391, 2.028602], [-1.235844, 6.424948, 4.037122], [-1.226318, 7.8414, 6.030233], [-1.235844, 6.424948, 8.023344], [-1.215802, 7.844391, 10.031864], [4.943344, -0.00043, 0.004883], [4.943344, 1.431001, 2.016655], [4.943344, 0.0087, 4.034384], [4.943344, 1.429952, 6.030233], [4.943344, 0.0087, 8.026082], [4.943344, 1.431001, 10.043811], [3.724203, 2.153521, 0.004883], [3.708053, 3.570588, 2.016655], [3.714695, 2.148031, 4.009594], [3.707144, 3.571113, 6.030233], [3.714695, 2.148031, 8.050872], [3.708053, 3.570588, 10.043811], [2.468397, 4.286304, 0.004883], [2.456984, 5.69787, 2.028602], [2.476304, 4.281738, 4.034384], [2.459652, 5.708473, 6.030233], [2.476304, 4.281738, 8.026082], [2.456984, 5.69787, 10.031864], [1.209335, 6.408553, 0.004883], [1.21769, 7.844391, 2.028602], [1.237732, 6.424948, 4.037122], [1.228206, 7.8414, 6.030233], [1.237732, 6.424948, 8.023344], [1.21769, 7.844391, 10.031864], [7.26784, -0.006648, 0.004883], [7.425932, 1.424069, 2.000993], [7.392758, 0.019004, 4.054573], [7.405057, 1.436122, 6.030233], [7.392758, 0.019004, 8.005893], [7.425932, 1.424069, 10.059473], [6.162485, 2.153521, 0.004883], [6.178636, 3.570588, 2.016655], [6.171993, 2.148031, 4.009594], [6.179544, 3.571113, 6.030233], [6.171993, 2.148031, 8.050872], [6.178636, 3.570588, 10.043811], [4.943344, 4.265135, 0.004883], [4.943344, 5.724038, 2.000993], [4.943344, 4.276114, 4.009594], [4.943344, 5.699934, 6.030233], [4.943344, 4.276114, 8.050872], [4.943344, 5.724038, 10.059473], [3.625261, 6.302485, 0.004883], [3.633987, 7.808427, 2.187735], [3.709935, 6.397841, 4.054573], [3.695242, 7.843792, 6.030233], [3.709935, 6.397841, 8.005893], [3.633987, 7.808427, 9.872731]]}}, {"cell": "clean (11-22) twin boundary", "dft_version": "0.2.0", "k_mesh": [5, 5, 2], "energy_eV": -410519.5424346271, "stress_GPa": [[1.3604, -0.0, -0.0], [-0.0, 0.4799, -0.1752], [-0.0, -0.1752, 0.0908]], "total_site_moment_bohr_magnetons": 152.52, "start_made_by": "relaxation in the learned potential PET-OMat", "start_angstrom": {"symbols": ["Co", "Co", "Co", "Co", "Co", "Co", "Co", "Co", "Co", "Co", "Co", "Co", "Co", "Co", "Co", "Co", "Co", "Co", "Co", "Co", "Co", "Co", "Co", "Co", "Co", "Co", "Co", "Co", "Co", "Co", "Co", "Co", "Co", "Co", "Co", "Co", "Co", "Co", "Co", "Co", "Co", "Co", "Co", "Co", "Co", "Co", "Co", "Co", "Co", "Co", "Co", "Co", "Co", "Co", "Co", "Co", "Co", "Co", "Co", "Co", "Co", "Co", "Co", "Co", "Co", "Co", "Co", "Co", "Co", "Co", "Co", "Co", "Co", "Co", "Co", "Co", "Co", "Co", "Co", "Co"], "cell": [[4.280244, 4.716176, -0.0], [-4.280244, 4.716176, -0.0], [0.0, 0.786029, 21.322806]], "positions": [[0.723944, 2.575243, 16.57412], [1.429356, 4.933331, 16.57412], [-1.423323, 6.639956, 17.659697], [-0.703622, 8.998044, 17.659697], [-3.556902, 5.983425, 18.693677], [1.429957, 3.625337, 18.693677], [2.86173, 5.321001, 19.757704], [-0.70843, 7.679089, 19.757704], [0.722395, 4.665199, 20.803039], [-2.849339, 7.023287, 20.803039], [2.862517, 3.218918, 0.538792], [-0.709217, 5.577006, 0.538792], [0.721608, 2.563116, 1.584127], [-2.848552, 4.921204, 1.584127], [-1.41678, 6.616868, 2.648154], [3.570079, 4.25878, 2.648154], [0.716799, 1.244161, 3.682134], [1.4365, 3.602249, 3.682134], [-1.416178, 5.308874, 4.767712], [-0.710766, 7.666962, 4.767712], [3.580911, 5.60091, 15.579038], [-1.427612, 7.958998, 15.579038], [0.703545, 3.863299, 14.423604], [-2.830489, 6.221387, 14.423604], [-1.425213, 7.945922, 13.262714], [-0.701731, 5.587834, 13.262714], [0.724181, 2.568097, 12.275909], [1.429119, 4.926185, 12.275909], [-1.421159, 6.626844, 11.177672], [-0.705785, 8.984932, 11.177672], [0.718963, 1.257273, 10.164159], [1.434337, 3.615361, 10.164159], [-1.415941, 5.31602, 9.065922], [-0.711003, 7.674108, 9.065922], [0.714909, 4.65437, 8.079118], [1.438391, 2.296283, 8.079118], [2.843667, 4.020818, 6.918227], [-0.690367, 6.378906, 6.918227], [1.440789, 2.283207, 5.762793], [-3.567734, 4.641295, 5.762793], [0.723944, 7.291419, 16.57412], [-2.850888, 4.933331, 16.57412], [2.856921, 6.639956, 17.659697], [-0.703622, 4.281868, 17.659697], [0.723342, 5.983425, 18.693677], [1.429957, 8.341513, 18.693677], [-1.418514, 5.321001, 19.757704], [-0.70843, 2.962913, 19.757704], [0.722395, 9.381375, 20.803039], [1.430905, 7.023287, 20.803039], [-1.417727, 3.218918, 0.538792], [-0.709217, 0.86083, 0.538792], [0.721608, 7.279292, 1.584127], [1.431692, 4.921204, 1.584127], [-1.41678, 1.900692, 2.648154], [-0.710165, 4.25878, 2.648154], [0.716799, 5.960337, 3.682134], [-2.843743, 3.602249, 3.682134], [2.864065, 5.308874, 4.767712], [-0.710766, 2.950786, 4.767712], [-0.699333, 5.60091, 15.579038], [-1.427612, 3.242822, 15.579038], [0.703545, 8.579475, 14.423604], [1.449755, 6.221387, 14.423604], [-1.425213, 3.229747, 13.262714], [3.578513, 5.587834, 13.262714], [0.724181, 7.284273, 12.275909], [-2.851125, 4.926185, 12.275909], [2.859085, 6.626844, 11.177672], [-0.705785, 4.268756, 11.177672], [0.718963, 5.973449, 10.164159], [-2.845907, 3.615361, 10.164159], [2.864303, 5.31602, 9.065922], [-0.711003, 2.957932, 9.065922], [-3.565335, 4.65437, 8.079118], [1.438391, 7.012458, 8.079118], [-1.436577, 4.020818, 6.918227], [-0.690367, 1.66273, 6.918227], [1.440789, 6.999383, 5.762793], [0.71251, 4.641295, 5.762793]]}, "relaxed_by_dft_angstrom": {"symbols": ["Co", "Co", "Co", "Co", "Co", "Co", "Co", "Co", "Co", "Co", "Co", "Co", "Co", "Co", "Co", "Co", "Co", "Co", "Co", "Co", "Co", "Co", "Co", "Co", "Co", "Co", "Co", "Co", "Co", "Co", "Co", "Co", "Co", "Co", "Co", "Co", "Co", "Co", "Co", "Co", "Co", "Co", "Co", "Co", "Co", "Co", "Co", "Co", "Co", "Co", "Co", "Co", "Co", "Co", "Co", "Co", "Co", "Co", "Co", "Co", "Co", "Co", "Co", "Co", "Co", "Co", "Co", "Co", "Co", "Co", "Co", "Co", "Co", "Co", "Co", "Co", "Co", "Co", "Co", "Co"], "cell": [[4.280244, 4.716176, 0.0], [-4.280244, 4.716176, 0.0], [0.0, 0.786029, 21.322806]], "positions": [[0.732962, 2.529974, 16.562484], [1.420337, 4.888062, 16.562484], [-1.426936, 6.599823, 17.658093], [-0.700009, 8.957911, 17.658093], [-3.56011, 5.962594, 18.68955], [1.433165, 3.604506, 18.68955], [2.861705, 5.31477, 19.758347], [-0.708406, 7.672858, 19.758347], [0.724321, 4.660887, 20.80102], [-2.851266, 7.018975, 20.80102], [2.864443, 3.22323, 0.540811], [-0.711144, 5.581318, 0.540811], [0.721583, 2.569347, 1.583484], [-2.848528, 4.927435, 1.583484], [-1.419988, 6.637699, 2.652281], [3.573287, 4.279611, 2.652281], [0.713186, 1.284294, 3.683738], [1.440113, 3.642382, 3.683738], [-1.40716, 5.354143, 4.779347], [-0.719785, 7.712231, 4.779347], [3.563577, 5.572901, 15.574572], [-1.410278, 7.930989, 15.574572], [0.697778, 3.814383, 14.421093], [-2.824722, 6.172471, 14.421093], [-1.410593, 7.943969, 13.262418], [-0.716351, 5.585881, 13.262418], [0.733114, 2.537089, 12.284213], [1.420186, 4.895177, 12.284213], [-1.429402, 6.611504, 11.176826], [-0.697543, 8.969592, 11.176826], [0.71072, 1.272613, 10.165005], [1.442579, 3.630701, 10.165005], [-1.407008, 5.347028, 9.057618], [-0.719936, 7.705116, 9.057618], [0.729529, 4.656324, 8.079413], [1.423771, 2.298236, 8.079413], [2.8379, 4.069734, 6.920738], [-0.6846, 6.427822, 6.920738], [1.423455, 2.311216, 5.76726], [-3.5504, 4.669304, 5.76726], [0.732962, 7.24615, 16.562484], [-2.859907, 4.888062, 16.562484], [2.853308, 6.599823, 17.658093], [-0.700009, 4.241735, 17.658093], [0.720134, 5.962594, 18.68955], [1.433165, 8.320682, 18.68955], [-1.418539, 5.31477, 19.758347], [-0.708406, 2.956682, 19.758347], [0.724321, 9.377063, 20.80102], [1.428978, 7.018975, 20.80102], [-1.415801, 3.22323, 0.540811], [-0.711144, 0.865142, 0.540811], [0.721583, 7.285523, 1.583484], [1.431716, 4.927435, 1.583484], [-1.419988, 1.921523, 2.652281], [-0.706957, 4.279611, 2.652281], [0.713186, 6.00047, 3.683738], [-2.840131, 3.642382, 3.683738], [2.873084, 5.354143, 4.779347], [-0.719785, 2.996055, 4.779347], [-0.716667, 5.572901, 15.574572], [-1.410278, 3.214813, 15.574572], [0.697778, 8.530559, 14.421093], [1.455522, 6.172471, 14.421093], [-1.410593, 3.227793, 13.262418], [3.563893, 5.585881, 13.262418], [0.733114, 7.253265, 12.284213], [-2.860058, 4.895177, 12.284213], [2.850842, 6.611504, 11.176826], [-0.697543, 4.253416, 11.176826], [0.71072, 5.988789, 10.165005], [-2.837665, 3.630701, 10.165005], [2.873236, 5.347028, 9.057618], [-0.719936, 2.98894, 9.057618], [-3.550715, 4.656324, 8.079413], [1.423771, 7.014412, 8.079413], [-1.442344, 4.069734, 6.920738], [-0.6846, 1.711646, 6.920738], [1.423455, 7.027392, 5.76726], [0.729844, 4.669304, 5.76726]]}}, {"cell": "(11-22) twin boundary with one Ba", "site": "in place of one Co, 0.7 Å from site 2, with like sites only 2.46 Å apart, 16 neighbours at 2.47–3.36 Å and the next at 3.66", "energy_from_the_grain_eV": -1.059, "dft_version": "0.2.0", "k_mesh": [5, 5, 2], "energy_eV": -411347.3913174926, "stress_GPa": [[-3.7285, -0.2078, 0.4695], [-0.2078, -5.947, -0.1395], [0.4695, -0.1395, -6.9476]], "total_site_moment_bohr_magnetons": 149.83, "start_made_by": "relaxation in the learned potential PET-OMat", "start_angstrom": {"symbols": ["Co", "Co", "Co", "Co", "Co", "Co", "Co", "Co", "Co", "Co", "Co", "Co", "Co", "Co", "Co", "Co", "Co", "Co", "Co", "Co", "Co", "Co", "Co", "Co", "Co", "Co", "Co", "Co", "Co", "Co", "Co", "Co", "Co", "Co", "Co", "Co", "Co", "Co", "Co", "Co", "Co", "Co", "Co", "Co", "Co", "Co", "Co", "Co", "Co", "Co", "Co", "Co", "Co", "Co", "Co", "Co", "Co", "Co", "Co", "Co", "Co", "Co", "Co", "Co", "Co", "Co", "Co", "Co", "Co", "Co", "Co", "Co", "Ba", "Co", "Co", "Co", "Co", "Co", "Co", "Co"], "cell": [[4.280244, 4.716176, 0.0], [-4.280244, 4.716176, 0.0], [0.0, 0.786029, 21.322806]], "positions": [[0.718188, 2.456752, 16.62216], [1.408322, 4.821505, 16.617476], [-1.427036, 6.493794, 17.711132], [-0.702602, 8.857015, 17.696625], [-3.554347, 5.849861, 18.717959], [1.446564, 3.498375, 18.708229], [2.880459, 5.186549, 19.769136], [-0.68113, 7.553078, 19.760017], [0.753708, 4.520916, 20.79535], [-2.813258, 6.886848, 20.785293], [2.906936, 3.070189, 0.512868], [-0.662057, 5.438362, 0.501527], [0.780353, 2.405127, 1.549213], [-2.788216, 4.768184, 1.53291], [-1.355747, 6.461493, 2.594078], [3.653442, 4.099879, 2.56823], [0.798653, 1.080672, 3.622714], [1.518849, 3.464259, 3.615582], [-1.288485, 5.158032, 4.706168], [-0.589395, 7.495306, 4.654487], [3.512153, 5.481553, 15.638474], [-1.410942, 7.827779, 15.649714], [0.659278, 3.89379, 14.523302], [-2.87226, 6.245441, 14.501609], [-1.486125, 8.259409, 13.401037], [-0.752925, 5.889701, 13.391651], [0.655786, 2.79834, 12.408231], [1.354197, 5.164655, 12.353087], [-1.518948, 6.925363, 11.376473], [-0.77017, 9.222987, 11.358376], [0.701385, 1.60801, 10.320643], [1.290272, 3.87546, 10.321205], [-1.508821, 5.667323, 9.334653], [-0.933452, 7.799986, 9.190159], [0.454857, 4.959532, 8.167011], [1.238113, 2.763964, 7.996167], [3.044458, 3.834401, 6.668921], [-0.84167, 6.271506, 6.863256], [1.545562, 2.154852, 5.631304], [-3.374446, 4.373854, 5.637535], [0.71903, 7.173633, 16.623121], [-2.873895, 4.821675, 16.614663], [2.854796, 6.492922, 17.708622], [-0.702505, 4.140203, 17.699149], [0.725955, 5.850513, 18.717276], [1.447187, 8.214652, 18.706875], [-1.400222, 5.188115, 19.770064], [-0.682273, 2.836758, 19.760465], [0.756021, 9.235068, 20.794656], [1.468675, 6.883973, 20.783631], [-1.373707, 3.07028, 0.514466], [-0.656572, 0.718414, 0.499449], [0.775403, 7.10804, 1.541707], [1.498829, 4.76691, 1.531387], [-1.34626, 1.738073, 2.570909], [-0.629035, 4.130575, 2.561584], [0.806412, 5.793673, 3.632482], [-2.740594, 3.436651, 3.588062], [2.952623, 5.129541, 4.6365], [-0.638386, 2.855443, 4.605349], [-0.767597, 5.482138, 15.648084], [-1.409679, 3.114187, 15.650643], [0.65596, 8.603901, 14.518754], [1.41271, 6.24702, 14.50614], [-1.484865, 3.537243, 13.397835], [3.516061, 5.882257, 13.368936], [0.671633, 7.52323, 12.382023], [-2.943035, 5.139631, 12.362495], [2.756021, 6.958635, 11.36286], [-0.791571, 4.55144, 11.352829], [0.57222, 6.302521, 10.312815], [-3.0162, 3.907453, 10.169573], [2.900625, 5.679867, 8.714274], [-0.851605, 3.451124, 9.242215], [-2.951358, 5.120964, 7.748618], [0.891202, 7.605693, 7.853262], [-1.240961, 3.777512, 6.814239], [-0.416862, 1.546053, 6.446745], [1.515609, 6.759599, 5.751947], [0.853788, 4.472617, 5.826339]]}, "relaxed_by_dft_angstrom": {"symbols": ["Co", "Co", "Co", "Co", "Co", "Co", "Co", "Co", "Co", "Co", "Co", "Co", "Co", "Co", "Co", "Co", "Co", "Co", "Co", "Co", "Co", "Co", "Co", "Co", "Co", "Co", "Co", "Co", "Co", "Co", "Co", "Co", "Co", "Co", "Co", "Co", "Co", "Co", "Co", "Co", "Co", "Co", "Co", "Co", "Co", "Co", "Co", "Co", "Co", "Co", "Co", "Co", "Co", "Co", "Co", "Co", "Co", "Co", "Co", "Co", "Co", "Co", "Co", "Co", "Co", "Co", "Co", "Co", "Co", "Co", "Co", "Co", "Ba", "Co", "Co", "Co", "Co", "Co", "Co", "Co"], "cell": [[4.280244, 4.716176, 0.0], [-4.280244, 4.716176, 0.0], [0.0, 0.786029, 21.322806]], "positions": [[0.703461, 2.258032, 16.663805], [1.420712, 4.628681, 16.660625], [-1.439541, 6.332896, 17.691069], [-0.708737, 8.707721, 17.683001], [-3.571937, 5.674158, 18.736232], [1.439508, 3.34411, 18.732362], [2.857835, 5.016588, 19.757689], [-0.688209, 7.406873, 19.752254], [0.723481, 4.373898, 20.800558], [-2.820297, 6.76314, 20.790637], [2.870686, 2.934134, 0.504955], [-0.670339, 5.338764, 0.500459], [0.747431, 2.28409, 1.550142], [-2.798036, 4.689346, 1.535936], [-1.384618, 6.361394, 2.59515], [3.640157, 4.019662, 2.555702], [0.766238, 0.97365, 3.638051], [1.493227, 3.387265, 3.584903], [-1.320667, 5.079679, 4.690445], [-0.572073, 7.452217, 4.64823], [3.52016, 5.269029, 15.610294], [-1.416357, 7.605413, 15.598745], [0.717727, 3.663364, 14.601663], [-2.902535, 6.013856, 14.578256], [-1.430702, 8.74699, 13.487035], [-0.752283, 6.353316, 13.478108], [0.725365, 3.145377, 12.367328], [1.317278, 5.504636, 12.308496], [-1.410582, 7.298248, 11.437422], [-0.825434, 9.617063, 11.370055], [0.950651, 1.87021, 10.23042], [1.155967, 4.201047, 10.275533], [-1.282368, 5.885224, 9.247258], [-1.089309, 8.077587, 9.242393], [0.631158, 5.104059, 8.031254], [1.202455, 2.846543, 7.894817], [3.001655, 3.849893, 6.691223], [-0.865759, 6.273626, 6.831816], [1.571933, 2.128806, 5.585921], [-3.374343, 4.293191, 5.689806], [0.701572, 6.968913, 16.669962], [-2.863222, 4.631335, 16.660505], [2.842838, 6.33209, 17.696491], [-0.706522, 3.994465, 17.691471], [0.70931, 5.674245, 18.736255], [1.439552, 8.063103, 18.728133], [-1.42306, 5.023067, 19.761171], [-0.69079, 2.693788, 19.756042], [0.726905, 9.084371, 20.800526], [1.463836, 6.759222, 20.788625], [-1.403595, 2.941472, 0.511088], [-0.66499, 0.607752, 0.489622], [0.744516, 7.000149, 1.540185], [1.485537, 4.684975, 1.530811], [-1.374509, 1.631306, 2.554488], [-0.645158, 4.060948, 2.556858], [0.780892, 5.717146, 3.61829], [-2.765073, 3.370899, 3.592242], [2.910225, 5.029315, 4.599234], [-0.683648, 2.779902, 4.572008], [-0.762174, 5.261809, 15.610892], [-1.413156, 2.898105, 15.615792], [0.708673, 8.364608, 14.608658], [1.366262, 6.026822, 14.587984], [-1.449202, 4.013254, 13.493686], [3.494623, 6.380224, 13.48997], [0.770873, 7.869164, 12.34123], [-3.013737, 5.501396, 12.33416], [2.887454, 7.282209, 11.363622], [-0.881714, 4.918726, 11.382005], [0.689456, 6.594743, 10.278615], [-3.068372, 4.175836, 10.13917], [3.025202, 5.921052, 8.679195], [-0.902047, 3.662574, 9.213449], [-2.840997, 5.156517, 7.792815], [0.776191, 7.682475, 7.911102], [-1.190137, 3.732343, 6.804798], [-0.390707, 1.457914, 6.381338], [1.495004, 6.692394, 5.815507], [0.804008, 4.417893, 5.736961]]}}, {"cell": "(11-22) twin boundary with one Ba", "site": "in place of one Co, 0.2 Å from site 1, with like sites only 2.31 Å apart, 11 neighbours at 2.46–2.86 Å and the next at 3.13", "energy_from_the_grain_eV": -1.033, "dft_version": "0.2.0", "k_mesh": [5, 5, 2], "energy_eV": -411347.50030133064, "stress_GPa": [[-4.1945, 0.0102, 0.0662], [0.0102, -4.1188, -0.0277], [0.0662, -0.0277, -5.8358]], "total_site_moment_bohr_magnetons": 149.44, "start_made_by": "relaxation in the learned potential PET-OMat", "start_angstrom": {"symbols": ["Co", "Co", "Co", "Co", "Co", "Co", "Co", "Co", "Co", "Co", "Co", "Co", "Co", "Co", "Co", "Co", "Co", "Co", "Co", "Co", "Co", "Co", "Co", "Co", "Co", "Co", "Co", "Co", "Co", "Co", "Co", "Co", "Co", "Co", "Co", "Co", "Co", "Co", "Co", "Co", "Co", "Co", "Co", "Co", "Co", "Co", "Co", "Co", "Co", "Co", "Co", "Co", "Co", "Co", "Co", "Co", "Co", "Co", "Co", "Co", "Co", "Co", "Co", "Co", "Co", "Co", "Co", "Co", "Co", "Co", "Co", "Co", "Co", "Co", "Co", "Co", "Co", "Co", "Co", "Ba"], "cell": [[4.280244, 4.716176, 0.0], [-4.280244, 4.716176, 0.0], [0.0, 0.786029, 21.322806]], "positions": [[0.740256, 2.506842, 16.569482], [1.435496, 4.867437, 16.567968], [-1.415487, 6.565974, 17.655776], [-0.682176, 8.924922, 17.651999], [-3.547642, 5.9268, 18.666211], [1.454745, 3.56951, 18.664547], [2.877628, 5.271868, 19.722203], [-0.683012, 7.63156, 19.723463], [0.743975, 4.617279, 20.744774], [-2.82397, 6.972484, 20.743767], [2.882118, 3.168908, 0.473333], [-0.68305, 5.526019, 0.476463], [0.740464, 2.508311, 1.486169], [-2.815732, 4.870195, 1.502711], [-1.384613, 6.572954, 2.562244], [3.599499, 4.210524, 2.555589], [0.740567, 1.237938, 3.578015], [1.489229, 3.523127, 3.513057], [-1.485522, 5.265273, 4.629359], [-0.735963, 7.606416, 4.745106], [3.566876, 5.544123, 15.598358], [-1.398961, 7.89866, 15.598971], [0.696826, 3.839566, 14.464422], [-2.817831, 6.195161, 14.45763], [-1.423141, 8.029895, 13.314748], [-0.710229, 5.663761, 13.309219], [0.718499, 2.606163, 12.364296], [1.414824, 4.969455, 12.358471], [-1.447575, 6.685341, 11.276028], [-0.707266, 9.059875, 11.253193], [0.67285, 1.364674, 10.247519], [1.442575, 3.68262, 10.297443], [-1.459566, 5.454739, 9.184259], [-0.727071, 7.790586, 9.191042], [0.648259, 4.746455, 8.426325], [1.39331, 2.413223, 8.168076], [3.104444, 4.045854, 7.073486], [-0.802101, 6.508456, 7.079936], [1.46106, 2.041429, 5.786838], [-3.608527, 4.645142, 5.705131], [0.740284, 7.224643, 16.570282], [-2.84419, 4.866828, 16.567771], [2.864398, 6.566611, 17.655409], [-0.682286, 4.208509, 17.651543], [0.732976, 5.927303, 18.666653], [1.45488, 8.286458, 18.665698], [-1.401999, 5.272986, 19.7227], [-0.683302, 2.915924, 19.722298], [0.74267, 9.335246, 20.744039], [1.457649, 6.974693, 20.744651], [-1.391009, 3.178772, 0.473209], [-0.684044, 0.807522, 0.472128], [0.744804, 7.234633, 1.485571], [1.454529, 4.867327, 1.499458], [-1.409405, 1.868245, 2.530022], [-0.669882, 4.222249, 2.585231], [0.73331, 6.015474, 3.514338], [-2.851958, 3.593397, 3.574096], [2.992347, 5.304023, 4.597029], [-0.757995, 2.832997, 4.612383], [-0.712712, 5.544499, 15.597377], [-1.398649, 3.182736, 15.596547], [0.697488, 8.560362, 14.461595], [1.457858, 6.201785, 14.459282], [-1.423677, 3.31656, 13.308424], [3.566372, 5.66943, 13.313824], [0.721819, 7.3417, 12.355459], [-2.864452, 4.967436, 12.335951], [2.830766, 6.698403, 11.251144], [-0.702105, 4.321116, 11.23924], [0.70164, 6.101247, 10.292108], [-2.85857, 3.720729, 10.223651], [2.838832, 5.430206, 9.120013], [-0.786709, 3.026246, 9.111667], [-3.558168, 4.823027, 8.147032], [1.345155, 7.085609, 8.123519], [-1.62377, 4.158888, 7.085381], [-0.728588, 1.774082, 6.920231], [1.480989, 7.245779, 5.745852], [0.83368, 4.629102, 5.934565]]}, "relaxed_by_dft_angstrom": {"symbols": ["Co", "Co", "Co", "Co", "Co", "Co", "Co", "Co", "Co", "Co", "Co", "Co", "Co", "Co", "Co", "Co", "Co", "Co", "Co", "Co", "Co", "Co", "Co", "Co", "Co", "Co", "Co", "Co", "Co", "Co", "Co", "Co", "Co", "Co", "Co", "Co", "Co", "Co", "Co", "Co", "Co", "Co", "Co", "Co", "Co", "Co", "Co", "Co", "Co", "Co", "Co", "Co", "Co", "Co", "Co", "Co", "Co", "Co", "Co", "Co", "Co", "Co", "Co", "Co", "Co", "Co", "Co", "Co", "Co", "Co", "Co", "Co", "Co", "Co", "Co", "Co", "Co", "Co", "Co", "Ba"], "cell": [[4.280244, 4.716176, 0.0], [-4.280244, 4.716176, 0.0], [0.0, 0.786029, 21.322806]], "positions": [[0.756198, 2.400435, 16.573039], [1.448469, 4.762889, 16.579301], [-1.405475, 6.461615, 17.653245], [-0.678287, 8.805008, 17.646701], [-3.549902, 5.824454, 18.669573], [1.457399, 3.454193, 18.667629], [2.86801, 5.162086, 19.708981], [-0.680181, 7.523241, 19.725043], [0.734951, 4.527561, 20.745342], [-2.821295, 6.870685, 20.743592], [2.863294, 3.091965, 0.479169], [-0.691419, 5.419509, 0.459694], [0.724511, 2.434591, 1.486655], [-2.829286, 4.793488, 1.498377], [-1.404479, 6.491454, 2.561528], [3.566298, 4.153889, 2.575795], [0.730569, 1.135413, 3.582348], [1.470716, 3.413731, 3.516204], [-1.538248, 5.125114, 4.643441], [-0.756592, 7.527507, 4.720882], [3.557162, 5.369931, 15.59229], [-1.357032, 7.719951, 15.582391], [0.75777, 3.838797, 14.483813], [-2.827942, 6.18763, 14.46518], [-1.379333, 8.251087, 13.336367], [-0.702089, 5.888275, 13.337138], [0.755258, 2.775179, 12.346124], [1.415948, 5.12692, 12.338998], [-1.406077, 6.852547, 11.278473], [-0.702746, 9.218563, 11.265625], [0.689956, 1.514344, 10.253062], [1.451268, 3.814065, 10.281239], [-1.438005, 5.608241, 9.19425], [-0.701871, 7.920661, 9.219869], [0.658257, 4.884509, 8.400285], [1.423913, 2.510346, 8.169064], [2.971611, 4.161688, 7.12672], [-0.698151, 6.690347, 7.040677], [1.477731, 1.977087, 5.817871], [-3.751634, 4.621388, 5.734871], [0.75331, 7.12163, 16.579987], [-2.835049, 4.758975, 16.58257], [2.875373, 6.463132, 17.651402], [-0.675661, 4.088558, 17.646833], [0.731687, 5.827087, 18.673226], [1.459245, 8.169349, 18.670953], [-1.409366, 5.166194, 19.706583], [-0.678943, 2.805197, 19.7241], [0.731692, 9.246797, 20.736429], [1.460925, 6.870144, 20.747793], [-1.410534, 3.098545, 0.463907], [-0.687393, 0.69547, 0.460758], [0.714896, 7.161279, 1.469829], [1.438428, 4.799684, 1.509019], [-1.414697, 1.806027, 2.500196], [-0.67802, 4.155034, 2.57837], [0.710497, 5.950033, 3.52058], [-2.876761, 3.500441, 3.530189], [2.895118, 5.271, 4.604692], [-0.6918, 2.744044, 4.55799], [-0.724589, 5.363806, 15.590236], [-1.360168, 3.006097, 15.584584], [0.745102, 8.562718, 14.471157], [1.433931, 6.214879, 14.467577], [-1.368692, 3.564986, 13.34337], [3.555832, 5.90208, 13.34766], [0.771403, 7.523948, 12.323763], [-2.864789, 5.140233, 12.314399], [2.874277, 6.874655, 11.254396], [-0.702565, 4.480512, 11.222191], [0.738887, 6.253372, 10.277901], [-2.835834, 3.869391, 10.202374], [2.833992, 5.566319, 9.153337], [-0.750276, 3.140565, 9.085646], [-3.62074, 4.99634, 8.148988], [1.380982, 7.223101, 8.123276], [-1.689928, 4.337358, 7.131794], [-0.769617, 1.833032, 6.932174], [1.569416, 7.347371, 5.716387], [0.734221, 4.622532, 5.957539]]}}, {"cell": "(11-22) twin boundary with one Ba", "site": "in place of one Co, 0.2 Å from site 3, with like sites only 2.48 Å apart, 12 neighbours at 2.63–2.82 Å and the next at 3.33", "energy_from_the_grain_eV": -0.857, "dft_version": "0.2.0", "k_mesh": [5, 5, 2], "energy_eV": -411347.3830060091, "stress_GPa": [[-3.5842, -0.1739, -0.0021], [-0.1739, -4.1984, 0.0204], [-0.0021, 0.0204, -5.2787]], "total_site_moment_bohr_magnetons": 149.01, "start_made_by": "relaxation in the learned potential PET-OMat", "start_angstrom": {"symbols": ["Co", "Co", "Co", "Co", "Co", "Co", "Co", "Co", "Co", "Co", "Co", "Co", "Co", "Co", "Co", "Co", "Co", "Co", "Co", "Co", "Co", "Co", "Co", "Co", "Co", "Co", "Co", "Co", "Co", "Co", "Co", "Co", "Co", "Co", "Co", "Co", "Co", "Co", "Co", "Co", "Co", "Co", "Co", "Co", "Co", "Co", "Co", "Co", "Co", "Co", "Co", "Co", "Co", "Co", "Co", "Co", "Co", "Co", "Co", "Co", "Co", "Co", "Co", "Ba", "Co", "Co", "Co", "Co", "Co", "Co", "Co", "Co", "Co", "Co", "Co", "Co", "Co", "Co", "Co", "Co"], "cell": [[4.280244, 4.716176, 0.0], [-4.280244, 4.716176, 0.0], [0.0, 0.786029, 21.322806]], "positions": [[0.784576, 2.542213, 16.671746], [1.435061, 4.82199, 16.799465], [-1.424439, 6.613041, 17.76146], [-0.707034, 8.973371, 17.756097], [-3.569025, 5.972702, 18.777432], [1.436244, 3.598731, 18.808686], [2.855, 5.330699, 19.828735], [-0.702719, 7.685806, 19.837962], [0.713247, 4.6663, 20.868948], [-2.850569, 7.019647, 20.870872], [2.853805, 3.231007, 0.585605], [-0.711086, 5.588673, 0.590208], [0.710869, 2.574144, 1.616402], [-2.848136, 4.932302, 1.617897], [-1.430585, 6.642564, 2.670418], [3.572151, 4.28405, 2.669513], [0.701766, 1.28741, 3.686672], [1.439882, 3.646271, 3.68469], [-1.416547, 5.357297, 4.768803], [-0.721048, 7.716857, 4.768287], [3.752605, 5.574488, 15.704309], [-1.36407, 7.945704, 15.605754], [0.533686, 3.433461, 14.426268], [-2.709744, 6.119973, 14.424763], [-1.363816, 7.961108, 13.246024], [-0.820175, 5.580661, 13.127773], [0.787044, 2.547138, 12.187816], [1.436092, 4.827243, 12.062815], [-1.425166, 6.623196, 11.086815], [-0.703809, 8.982958, 11.09069], [0.702187, 1.280758, 10.090422], [1.446433, 3.622061, 10.056649], [-1.408359, 5.361218, 8.992495], [-0.715423, 7.716997, 8.988339], [0.720887, 4.658252, 8.021873], [1.424042, 2.292516, 8.019048], [2.828051, 4.07494, 6.885138], [-0.684723, 6.432499, 6.879195], [1.422387, 2.313988, 5.736175], [-3.5586, 4.670188, 5.740678], [0.692378, 7.323164, 16.764737], [-2.839643, 4.880574, 16.682874], [2.855025, 6.61399, 17.706708], [-0.683037, 4.243798, 17.780572], [0.722443, 5.981374, 18.794059], [1.444358, 8.335467, 18.801147], [-1.422471, 5.331052, 19.835193], [-0.712544, 2.955805, 19.832901], [0.715081, 9.387005, 20.866072], [1.429442, 7.024439, 20.872345], [-1.425592, 3.229882, 0.587136], [-0.711476, 0.870736, 0.588875], [0.710362, 7.292577, 1.616795], [1.431505, 4.932411, 1.617348], [-1.430495, 1.926309, 2.670019], [-0.707764, 4.283814, 2.669802], [0.701899, 6.004107, 3.685141], [-2.840254, 3.646768, 3.685415], [2.864371, 5.356411, 4.768926], [-0.721194, 3.000267, 4.768341], [-0.824018, 5.568343, 15.724454], [-1.371812, 3.310539, 15.711722], [0.723879, 8.654639, 14.42867], [1.490102, 6.001211, 14.430157], [-1.372691, 3.322547, 13.13542], [3.751052, 5.588125, 13.144002], [0.692635, 7.328021, 12.096626], [-2.838604, 4.885912, 12.175396], [2.853237, 6.624982, 11.138806], [-0.678545, 4.254395, 11.067011], [0.715249, 6.005105, 10.072265], [-2.825008, 3.642853, 10.064407], [2.867935, 5.361753, 8.997547], [-0.72346, 2.98704, 8.992361], [-3.558345, 4.665496, 8.026292], [1.42133, 7.018091, 8.01678], [-1.451447, 4.074359, 6.882999], [-0.685714, 1.71474, 6.880323], [1.422795, 7.028581, 5.734425], [0.721109, 4.671178, 5.738005]]}, "relaxed_by_dft_angstrom": {"symbols": ["Co", "Co", "Co", "Co", "Co", "Co", "Co", "Co", "Co", "Co", "Co", "Co", "Co", "Co", "Co", "Co", "Co", "Co", "Co", "Co", "Co", "Co", "Co", "Co", "Co", "Co", "Co", "Co", "Co", "Co", "Co", "Co", "Co", "Co", "Co", "Co", "Co", "Co", "Co", "Co", "Co", "Co", "Co", "Co", "Co", "Co", "Co", "Co", "Co", "Co", "Co", "Co", "Co", "Co", "Co", "Co", "Co", "Co", "Co", "Co", "Co", "Co", "Co", "Ba", "Co", "Co", "Co", "Co", "Co", "Co", "Co", "Co", "Co", "Co", "Co", "Co", "Co", "Co", "Co", "Co"], "cell": [[4.280244, 4.716176, 0.0], [-4.280244, 4.716176, 0.0], [0.0, 0.786029, 21.322806]], "positions": [[0.793344, 2.547005, 16.697407], [1.432304, 4.827587, 16.784786], [-1.404686, 6.596618, 17.763279], [-0.717608, 8.968081, 17.748393], [-3.569687, 5.960876, 18.77549], [1.437929, 3.585687, 18.813191], [2.857294, 5.324187, 19.832289], [-0.701526, 7.666589, 19.8335], [0.706708, 4.661031, 20.869825], [-2.848784, 7.00575, 20.873836], [2.844725, 3.226411, 0.587773], [-0.709095, 5.588412, 0.598382], [0.702199, 2.576257, 1.618784], [-2.846962, 4.931752, 1.620285], [-1.441694, 6.6418, 2.672961], [3.573528, 4.277311, 2.669122], [0.690575, 1.293822, 3.689307], [1.439451, 3.650655, 3.689409], [-1.426521, 5.365384, 4.772364], [-0.723733, 7.72426, 4.771846], [3.764941, 5.592544, 15.684406], [-1.344525, 7.95846, 15.605205], [0.595189, 3.452361, 14.431922], [-2.68697, 6.136725, 14.426705], [-1.347269, 7.981979, 13.242058], [-0.812433, 5.593514, 13.117652], [0.794419, 2.56683, 12.163146], [1.429124, 4.848819, 12.076908], [-1.409204, 6.614933, 11.072227], [-0.717154, 8.983716, 11.097924], [0.699475, 1.27274, 10.09466], [1.443893, 3.616861, 10.051702], [-1.40684, 5.353797, 8.978784], [-0.721806, 7.704918, 8.987065], [0.714689, 4.643861, 8.019602], [1.422358, 2.271932, 8.020803], [2.816336, 4.078085, 6.881347], [-0.683585, 6.440314, 6.872833], [1.41896, 2.325921, 5.735331], [-3.570192, 4.680961, 5.738155], [0.697859, 7.331547, 16.783173], [-2.843422, 4.874447, 16.692861], [2.854398, 6.613123, 17.704982], [-0.700091, 4.223839, 17.795231], [0.728484, 5.954364, 18.791161], [1.440703, 8.315395, 18.811139], [-1.424761, 5.32489, 19.842904], [-0.709603, 2.935796, 19.839073], [0.704759, 9.383979, 20.872521], [1.42979, 7.013186, 20.877496], [-1.434251, 3.22865, 0.588297], [-0.71189, 0.86491, 0.597489], [0.702738, 7.296084, 1.620317], [1.431566, 4.928053, 1.619503], [-1.44192, 1.925403, 2.670899], [-0.707389, 4.276783, 2.670685], [0.690241, 6.010029, 3.685822], [-2.840438, 3.653737, 3.689663], [2.855158, 5.363621, 4.769917], [-0.723076, 3.008761, 4.77398], [-0.814735, 5.560625, 15.715122], [-1.371352, 3.31201, 15.695852], [0.78503, 8.69989, 14.426113], [1.484555, 6.018442, 14.431139], [-1.367383, 3.340714, 13.15995], [3.763966, 5.61306, 13.165878], [0.696829, 7.35107, 12.079011], [-2.844049, 4.890352, 12.164869], [2.849815, 6.628752, 11.145805], [-0.700056, 4.237622, 11.048685], [0.718937, 5.983174, 10.075353], [-2.833145, 3.626152, 10.051656], [2.867208, 5.357224, 8.993532], [-0.723348, 2.970085, 8.982162], [-3.570282, 4.657031, 8.025013], [1.416994, 7.000041, 8.012424], [-1.466761, 4.080125, 6.881114], [-0.688526, 1.715467, 6.874458], [1.422925, 7.039915, 5.725822], [0.710371, 4.685189, 5.733276]]}}, {"cell": "clean (10-13) twin boundary", "dft_version": "0.2.0", "k_mesh": [5, 4, 2], "energy_eV": -492624.10364061885, "stress_GPa": [[1.2645, -0.041, 0.0491], [-0.041, -0.2056, 0.6245], [0.0491, 0.6245, -1.3736]], "total_site_moment_bohr_magnetons": 182.85, "start_made_by": "relaxation in the learned potential PET-OMat", "start_angstrom": {"symbols": ["Co", "Co", "Co", "Co", "Co", "Co", "Co", "Co", "Co", "Co", "Co", "Co", "Co", "Co", "Co", "Co", "Co", "Co", "Co", "Co", "Co", "Co", "Co", "Co", "Co", "Co", "Co", "Co", "Co", "Co", "Co", "Co", "Co", "Co", "Co", "Co", "Co", "Co", "Co", "Co", "Co", "Co", "Co", "Co", "Co", "Co", "Co", "Co", "Co", "Co", "Co", "Co", "Co", "Co", "Co", "Co", "Co", "Co", "Co", "Co", "Co", "Co", "Co", "Co", "Co", "Co", "Co", "Co", "Co", "Co", "Co", "Co", "Co", "Co", "Co", "Co", "Co", "Co", "Co", "Co", "Co", "Co", "Co", "Co", "Co", "Co", "Co", "Co", "Co", "Co", "Co", "Co", "Co", "Co", "Co", "Co"], "cell": [[7.4136, -0.0, -0.0], [-1.2356, 7.573413, -0.0], [-1.215007, 3.408036, 18.323157]], "positions": [[-0.071308, 6.622977, 14.481164], [2.400143, 10.134631, 14.23582], [1.165683, 8.470798, 15.61734], [-0.070311, 4.372035, 15.399248], [2.402095, 10.296046, 16.721732], [1.16606, 6.199172, 16.549107], [-0.068477, 4.54036, 17.865821], [-0.068237, 8.03134, 17.679883], [2.383431, 2.960263, 0.669732], [2.383671, 6.451243, 0.483794], [1.149134, 4.792431, 1.800508], [-0.086902, 0.695556, 1.627882], [2.385504, 6.619567, 2.950367], [1.149511, 2.520805, 2.732275], [-0.084949, 0.856972, 4.113794], [2.386501, 4.368625, 3.86845], [3.635179, 8.303129, 13.210129], [1.162331, 4.779273, 13.293184], [-0.075213, 2.949952, 12.064503], [-0.074289, 6.498415, 12.054003], [1.15883, 4.775444, 10.830948], [1.159183, 8.288173, 10.879035], [2.392717, 6.615387, 9.615849], [1.15929, 2.550564, 9.904503], [1.155904, 8.441039, 8.445111], [-0.077523, 4.376215, 8.733765], [1.156011, 2.70343, 7.470579], [1.156364, 6.216159, 7.518666], [2.389483, 4.493188, 6.295611], [2.390407, 8.041651, 6.285111], [1.152863, 6.21233, 5.05643], [1.151215, 2.688474, 5.139485], [2.399892, 6.622977, 14.481164], [4.871343, 10.134631, 14.23582], [3.636883, 8.470798, 15.61734], [2.400889, 4.372035, 15.399248], [4.873295, 10.296046, 16.721732], [3.63726, 6.199172, 16.549107], [2.402723, 4.54036, 17.865821], [2.402963, 8.03134, 17.679883], [4.854631, 2.960263, 0.669732], [4.854871, 6.451243, 0.483794], [3.620334, 4.792431, 1.800508], [2.384298, 0.695556, 1.627882], [4.856704, 6.619567, 2.950367], [3.620711, 2.520805, 2.732275], [2.386251, 0.856972, 4.113794], [4.857701, 4.368625, 3.86845], [-1.307221, 8.303129, 13.210129], [3.633531, 4.779273, 13.293184], [2.395987, 2.949952, 12.064503], [2.396911, 6.498415, 12.054003], [3.63003, 4.775444, 10.830948], [3.630383, 8.288173, 10.879035], [4.863917, 6.615387, 9.615849], [3.63049, 2.550564, 9.904503], [3.627104, 8.441039, 8.445111], [2.393677, 4.376215, 8.733765], [3.627211, 2.70343, 7.470579], [3.627564, 6.216159, 7.518666], [4.860683, 4.493188, 6.295611], [4.861607, 8.041651, 6.285111], [3.624063, 6.21233, 5.05643], [3.622415, 2.688474, 5.139485], [4.871092, 6.622977, 14.481164], [-0.071057, 10.134631, 14.23582], [-1.305517, 8.470798, 15.61734], [4.872089, 4.372035, 15.399248], [-0.069105, 10.296046, 16.721732], [-1.30514, 6.199172, 16.549107], [4.873923, 4.54036, 17.865821], [4.874163, 8.03134, 17.679883], [-0.087769, 2.960263, 0.669732], [-0.087529, 6.451243, 0.483794], [6.091534, 4.792431, 1.800508], [4.855498, 0.695556, 1.627882], [-0.085696, 6.619567, 2.950367], [6.091911, 2.520805, 2.732275], [4.857451, 0.856972, 4.113794], [-0.084699, 4.368625, 3.86845], [1.163979, 8.303129, 13.210129], [6.104731, 4.779273, 13.293184], [4.867187, 2.949952, 12.064503], [4.868111, 6.498415, 12.054003], [6.10123, 4.775444, 10.830948], [-1.312017, 8.288173, 10.879035], [-0.078483, 6.615387, 9.615849], [6.10169, 2.550564, 9.904503], [-1.315296, 8.441039, 8.445111], [4.864877, 4.376215, 8.733765], [6.098411, 2.70343, 7.470579], [6.098764, 6.216159, 7.518666], [-0.081717, 4.493188, 6.295611], [-0.080793, 8.041651, 6.285111], [6.095263, 6.21233, 5.05643], [6.093615, 2.688474, 5.139485]]}, "relaxed_by_dft_angstrom": {"symbols": ["Co", "Co", "Co", "Co", "Co", "Co", "Co", "Co", "Co", "Co", "Co", "Co", "Co", "Co", "Co", "Co", "Co", "Co", "Co", "Co", "Co", "Co", "Co", "Co", "Co", "Co", "Co", "Co", "Co", "Co", "Co", "Co", "Co", "Co", "Co", "Co", "Co", "Co", "Co", "Co", "Co", "Co", "Co", "Co", "Co", "Co", "Co", "Co", "Co", "Co", "Co", "Co", "Co", "Co", "Co", "Co", "Co", "Co", "Co", "Co", "Co", "Co", "Co", "Co", "Co", "Co", "Co", "Co", "Co", "Co", "Co", "Co", "Co", "Co", "Co", "Co", "Co", "Co", "Co", "Co", "Co", "Co", "Co", "Co", "Co", "Co", "Co", "Co", "Co", "Co", "Co", "Co", "Co", "Co", "Co", "Co"], "cell": [[7.4136, 0.0, 0.0], [-1.2356, 7.573413, 0.0], [-1.215007, 3.408036, 18.323157]], "positions": [[-0.06932, 6.64885, 14.47396], [2.400984, 10.188951, 14.239893], [1.166637, 8.493924, 15.610114], [-0.069882, 4.396785, 15.414468], [2.402877, 10.306472, 16.720107], [1.166482, 6.215333, 16.553379], [-0.067511, 4.54457, 17.866509], [-0.068581, 8.035026, 17.674411], [2.383775, 2.956576, 0.675203], [2.382705, 6.447033, 0.483105], [1.148712, 4.776269, 1.796236], [-0.087683, 0.68513, 1.629508], [2.385076, 6.594818, 2.935146], [1.148557, 2.497679, 2.739501], [-0.08579, 0.802652, 4.109722], [2.384514, 4.342753, 3.875654], [3.637808, 8.35349, 13.205769], [1.164238, 4.825351, 13.292336], [-0.073833, 2.960245, 12.063854], [-0.073758, 6.544958, 12.053278], [1.159217, 4.806254, 10.841246], [1.15712, 8.32475, 10.874947], [2.392562, 6.612077, 9.636264], [1.158405, 2.586865, 9.895426], [1.156789, 8.404738, 8.454189], [-0.077368, 4.379525, 8.713351], [1.158074, 2.666853, 7.474667], [1.155977, 6.185349, 7.508368], [2.388952, 4.446644, 6.296336], [2.389027, 8.031358, 6.285761], [1.150956, 6.166251, 5.057279], [1.148586, 2.638112, 5.143846], [2.40188, 6.64885, 14.47396], [4.872184, 10.188951, 14.239893], [3.637837, 8.493924, 15.610114], [2.401318, 4.396785, 15.414468], [4.874077, 10.306472, 16.720107], [3.637682, 6.215333, 16.553379], [2.403689, 4.54457, 17.866509], [2.402619, 8.035026, 17.674411], [4.854975, 2.956576, 0.675203], [4.853905, 6.447033, 0.483105], [3.619912, 4.776269, 1.796236], [2.383517, 0.68513, 1.629508], [4.856276, 6.594818, 2.935146], [3.619757, 2.497679, 2.739501], [2.38541, 0.802652, 4.109722], [4.855714, 4.342753, 3.875654], [-1.304592, 8.35349, 13.205769], [3.635438, 4.825351, 13.292336], [2.397367, 2.960245, 12.063854], [2.397442, 6.544958, 12.053278], [3.630417, 4.806254, 10.841246], [3.62832, 8.32475, 10.874947], [4.863762, 6.612077, 9.636264], [3.629605, 2.586865, 9.895426], [3.627989, 8.404738, 8.454189], [2.393832, 4.379525, 8.713351], [3.629274, 2.666853, 7.474667], [3.627177, 6.185349, 7.508368], [4.860152, 4.446644, 6.296336], [4.860227, 8.031358, 6.285761], [3.622156, 6.166251, 5.057279], [3.619786, 2.638112, 5.143846], [4.87308, 6.64885, 14.47396], [-0.070216, 10.188951, 14.239893], [-1.304563, 8.493924, 15.610114], [4.872518, 4.396785, 15.414468], [-0.068323, 10.306472, 16.720107], [-1.304718, 6.215333, 16.553379], [4.874889, 4.54457, 17.866509], [4.873819, 8.035026, 17.674411], [-0.087425, 2.956576, 0.675203], [-0.088495, 6.447033, 0.483105], [6.091112, 4.776269, 1.796236], [4.854717, 0.68513, 1.629508], [-0.086124, 6.594818, 2.935146], [6.090957, 2.497679, 2.739501], [4.85661, 0.802652, 4.109722], [-0.086686, 4.342753, 3.875654], [1.166608, 8.35349, 13.205769], [6.106638, 4.825351, 13.292336], [4.868567, 2.960245, 12.063854], [4.868642, 6.544958, 12.053278], [6.101617, 4.806254, 10.841246], [-1.31408, 8.32475, 10.874947], [-0.078638, 6.612077, 9.636264], [6.100805, 2.586865, 9.895426], [-1.314411, 8.404738, 8.454189], [4.865032, 4.379525, 8.713351], [6.100474, 2.666853, 7.474667], [6.098377, 6.185349, 7.508368], [-0.082248, 4.446644, 6.296336], [-0.082173, 8.031358, 6.285761], [6.093356, 6.166251, 5.057279], [6.090986, 2.638112, 5.143846]]}}, {"cell": "(10-13) twin boundary with one Ba", "site": "in place of one Co, 0.1 Å from site 4, with like sites only 2.47 Å apart, 12 neighbours at 2.58–2.82 Å and the next at 3.39", "energy_from_the_grain_eV": -0.955, "dft_version": "0.2.0", "k_mesh": [5, 4, 2], "energy_eV": -493452.14142063475, "stress_GPa": [[-3.2585, -0.0245, 0.0288], [-0.0245, -3.3078, 0.708], [0.0288, 0.708, -5.4233]], "total_site_moment_bohr_magnetons": 179.07, "start_made_by": "relaxation in the learned potential PET-OMat", "start_angstrom": {"symbols": ["Co", "Co", "Co", "Co", "Co", "Co", "Co", "Co", "Co", "Co", "Co", "Co", "Co", "Co", "Co", "Co", "Co", "Co", "Co", "Co", "Co", "Co", "Co", "Co", "Co", "Co", "Co", "Co", "Co", "Ba", "Co", "Co", "Co", "Co", "Co", "Co", "Co", "Co", "Co", "Co", "Co", "Co", "Co", "Co", "Co", "Co", "Co", "Co", "Co", "Co", "Co", "Co", "Co", "Co", "Co", "Co", "Co", "Co", "Co", "Co", "Co", "Co", "Co", "Co", "Co", "Co", "Co", "Co", "Co", "Co", "Co", "Co", "Co", "Co", "Co", "Co", "Co", "Co", "Co", "Co", "Co", "Co", "Co", "Co", "Co", "Co", "Co", "Co", "Co", "Co", "Co", "Co", "Co", "Co", "Co", "Co"], "cell": [[7.4136, 0.0, 0.0], [-1.2356, 7.573413, 0.0], [-1.215007, 3.408036, 18.323157]], "positions": [[-0.066943, 6.662178, 14.491267], [2.404135, 10.202192, 14.261196], [1.16989, 8.505454, 15.627515], [-0.066437, 4.406857, 15.421441], [2.404388, 10.317067, 16.720045], [1.167914, 6.223969, 16.549507], [-0.069804, 4.553011, 17.845072], [-0.068854, 8.042108, 17.660396], [2.38042, 2.965783, 0.646713], [2.383175, 6.448865, 0.462633], [1.144341, 4.7871, 1.758701], [-0.083033, 0.689912, 1.599502], [2.384692, 6.603602, 2.920176], [1.133478, 2.514612, 2.695499], [-0.08263, 0.782475, 4.085703], [2.354433, 4.355219, 3.809873], [3.641111, 8.361216, 13.260548], [1.165754, 4.837804, 13.319733], [-0.071928, 2.971217, 12.104484], [-0.07535, 6.553736, 12.091878], [1.155276, 4.824144, 10.886034], [1.14612, 8.335255, 10.962567], [2.390665, 6.637155, 9.662717], [1.14119, 2.607819, 9.946868], [1.089859, 8.46464, 8.672401], [-0.087833, 4.352121, 8.743819], [1.169242, 2.653672, 7.483855], [1.082786, 6.069857, 7.613774], [2.376277, 4.475244, 6.298273], [2.394247, 8.150834, 6.294713], [1.077776, 6.049429, 4.957824], [1.159143, 2.617704, 5.136272], [2.40544, 6.655476, 14.494732], [4.875682, 10.198855, 14.258202], [3.638688, 8.505192, 15.627368], [2.403357, 4.404641, 15.420226], [4.876922, 10.315174, 16.712562], [3.641807, 6.222858, 16.548891], [2.404674, 4.557662, 17.840628], [2.404746, 8.03902, 17.665544], [4.860127, 2.965658, 0.64415], [4.860521, 6.447967, 0.455311], [3.619889, 4.790026, 1.761539], [2.382427, 0.681747, 1.5625], [4.868768, 6.592188, 2.882235], [3.622401, 2.501521, 2.67428], [2.321962, 0.839424, 3.90423], [4.896926, 4.350456, 3.810499], [-1.299716, 8.367699, 13.217538], [3.637943, 4.838422, 13.31892], [2.395087, 2.978222, 12.104051], [2.396828, 6.552178, 12.086143], [3.629348, 4.82965, 10.88535], [3.627673, 8.33691, 10.967493], [4.870872, 6.618432, 9.692139], [3.629169, 2.599092, 9.966944], [3.691602, 8.463687, 8.673485], [2.361296, 4.401139, 8.789371], [3.620665, 2.85719, 7.622048], [3.692553, 6.052507, 7.617036], [4.886779, 4.406547, 6.297367], [4.989053, 7.966565, 6.284963], [3.688255, 6.033136, 4.954756], [3.612886, 2.828281, 5.004196], [4.879119, 6.66133, 14.491857], [-0.067543, 10.198913, 14.258613], [-1.301379, 8.505776, 15.610927], [4.87463, 4.406529, 15.421773], [-0.066323, 10.316177, 16.716919], [-1.301217, 6.225517, 16.546223], [4.88287, 4.552211, 17.846147], [4.87874, 8.03976, 17.655949], [-0.084599, 2.960425, 0.642034], [-0.090423, 6.451614, 0.454024], [6.098082, 4.773436, 1.750275], [4.85692, 0.681915, 1.55937], [-0.097872, 6.577982, 2.887028], [6.106673, 2.502062, 2.689468], [4.917181, 0.836817, 3.903546], [-0.096008, 4.311451, 3.84881], [1.175521, 8.363193, 13.25813], [6.109662, 4.837422, 13.323597], [4.870871, 2.977847, 12.105902], [4.873316, 6.552896, 12.090966], [6.106208, 4.811509, 10.893849], [-1.312514, 8.329136, 10.897384], [-0.089644, 6.599864, 9.688446], [6.115158, 2.594868, 9.952509], [-1.31101, 8.386127, 8.471331], [4.906792, 4.392964, 8.785754], [6.094406, 2.635714, 7.486957], [6.100042, 6.146345, 7.541858], [-0.092307, 4.406004, 6.295906], [-0.21053, 7.987385, 6.28187], [6.094958, 6.126918, 5.027502], [6.086837, 2.601104, 5.129665]]}, "relaxed_by_dft_angstrom": {"symbols": ["Co", "Co", "Co", "Co", "Co", "Co", "Co", "Co", "Co", "Co", "Co", "Co", "Co", "Co", "Co", "Co", "Co", "Co", "Co", "Co", "Co", "Co", "Co", "Co", "Co", "Co", "Co", "Co", "Co", "Ba", "Co", "Co", "Co", "Co", "Co", "Co", "Co", "Co", "Co", "Co", "Co", "Co", "Co", "Co", "Co", "Co", "Co", "Co", "Co", "Co", "Co", "Co", "Co", "Co", "Co", "Co", "Co", "Co", "Co", "Co", "Co", "Co", "Co", "Co", "Co", "Co", "Co", "Co", "Co", "Co", "Co", "Co", "Co", "Co", "Co", "Co", "Co", "Co", "Co", "Co", "Co", "Co", "Co", "Co", "Co", "Co", "Co", "Co", "Co", "Co", "Co", "Co", "Co", "Co", "Co", "Co"], "cell": [[7.4136, 0.0, 0.0], [-1.2356, 7.573413, 0.0], [-1.215007, 3.408036, 18.323157]], "positions": [[-0.065667, 6.659336, 14.489376], [2.404003, 10.196232, 14.264321], [1.171367, 8.505337, 15.622465], [-0.066152, 4.403518, 15.419379], [2.404246, 10.315108, 16.723641], [1.168003, 6.217104, 16.552452], [-0.069165, 4.553728, 17.84171], [-0.069217, 8.039275, 17.661594], [2.377852, 2.968995, 0.645589], [2.383195, 6.441415, 0.467912], [1.14635, 4.794138, 1.753198], [-0.083627, 0.688877, 1.606978], [2.388214, 6.615835, 2.945148], [1.131915, 2.508563, 2.696033], [-0.081198, 0.795914, 4.094173], [2.349336, 4.336066, 3.795066], [3.641815, 8.349738, 13.272659], [1.164917, 4.828211, 13.309827], [-0.071542, 2.960526, 12.106545], [-0.079705, 6.54728, 12.095755], [1.156301, 4.816745, 10.888216], [1.146797, 8.325197, 10.964216], [2.393558, 6.64757, 9.630217], [1.140057, 2.599659, 9.946603], [1.091044, 8.493893, 8.662588], [-0.089398, 4.348252, 8.745032], [1.165571, 2.666169, 7.481311], [1.077232, 6.089185, 7.599895], [2.372007, 4.506458, 6.299773], [2.39981, 8.171718, 6.296454], [1.07799, 6.064091, 4.96732], [1.160411, 2.632715, 5.139635], [2.405257, 6.648785, 14.48634], [4.877861, 10.191724, 14.2578], [3.636782, 8.505134, 15.62442], [2.403439, 4.400001, 15.419045], [4.877355, 10.317809, 16.702906], [3.640768, 6.215618, 16.552366], [2.404672, 4.564427, 17.832257], [2.40395, 8.030556, 17.671268], [4.862031, 2.968797, 0.640915], [4.86395, 6.443025, 0.456694], [3.618489, 4.799481, 1.764615], [2.384704, 0.669075, 1.571661], [4.864346, 6.597577, 2.887492], [3.623299, 2.487205, 2.673569], [2.322796, 0.866833, 3.9248], [4.908682, 4.34283, 3.806458], [-1.29778, 8.361266, 13.213375], [3.639372, 4.825841, 13.308763], [2.39625, 2.971107, 12.100295], [2.396412, 6.537109, 12.077097], [3.62617, 4.827611, 10.88089], [3.624611, 8.330732, 10.975281], [4.857065, 6.619065, 9.686418], [3.626718, 2.584647, 9.96999], [3.685998, 8.495592, 8.664588], [2.353768, 4.389796, 8.805724], [3.614562, 2.880753, 7.629815], [3.694603, 6.070444, 7.610424], [4.891512, 4.422197, 6.298575], [4.973191, 7.931866, 6.287658], [3.689319, 6.045333, 4.960133], [3.612226, 2.854366, 4.996297], [4.878569, 6.655786, 14.48753], [-0.069396, 10.192075, 14.262121], [-1.301451, 8.503974, 15.602758], [4.872854, 4.403059, 15.421357], [-0.065526, 10.315992, 16.715225], [-1.301726, 6.217897, 16.550061], [4.882214, 4.552299, 17.844902], [4.8798, 8.03654, 17.656312], [-0.084227, 2.964854, 0.628734], [-0.092921, 6.45345, 0.449572], [6.098318, 4.779548, 1.746133], [4.855726, 0.669655, 1.568027], [-0.096949, 6.579012, 2.892075], [6.107647, 2.49523, 2.692905], [4.916977, 0.864943, 3.928491], [-0.096281, 4.308416, 3.850144], [1.176901, 8.354791, 13.264758], [6.111291, 4.826419, 13.316594], [4.868819, 2.97356, 12.105831], [4.878802, 6.539497, 12.092403], [6.103922, 4.805216, 10.896772], [-1.315491, 8.318121, 10.888006], [-0.085087, 6.597245, 9.680083], [6.110153, 2.588361, 9.951624], [-1.311785, 8.396803, 8.459785], [4.914734, 4.386788, 8.793068], [6.101024, 2.647813, 7.485796], [6.1014, 6.1406, 7.531831], [-0.090282, 4.417397, 6.2954], [-0.196927, 7.959095, 6.287611], [6.098094, 6.127935, 5.046427], [6.096854, 2.615157, 5.134943]]}}, {"cell": "(10-13) twin boundary with one Ba", "site": "in place of one Co, 0.3 Å from site 1, with like sites only 2.33 Å apart, 11 neighbours at 2.50–2.80 Å and the next at 3.30", "energy_from_the_grain_eV": -0.457, "dft_version": "0.2.0", "k_mesh": [5, 4, 2], "energy_eV": -493451.69260167476, "stress_GPa": [[-2.8133, -0.0713, 0.0218], [-0.0713, -4.2528, 0.1029], [0.0218, 0.1029, -4.7841]], "total_site_moment_bohr_magnetons": 179.07, "start_made_by": "relaxation in the learned potential PET-OMat", "start_angstrom": {"symbols": ["Co", "Co", "Co", "Co", "Co", "Co", "Co", "Co", "Co", "Co", "Co", "Co", "Co", "Co", "Co", "Co", "Co", "Co", "Co", "Co", "Co", "Co", "Co", "Co", "Co", "Co", "Co", "Co", "Co", "Co", "Co", "Co", "Co", "Co", "Co", "Co", "Co", "Co", "Co", "Co", "Co", "Co", "Co", "Co", "Co", "Co", "Co", "Co", "Co", "Co", "Co", "Co", "Co", "Co", "Co", "Co", "Co", "Co", "Co", "Co", "Co", "Co", "Co", "Ba", "Co", "Co", "Co", "Co", "Co", "Co", "Co", "Co", "Co", "Co", "Co", "Co", "Co", "Co", "Co", "Co", "Co", "Co", "Co", "Co", "Co", "Co", "Co", "Co", "Co", "Co", "Co", "Co", "Co", "Co", "Co", "Co"], "cell": [[7.4136, 0.0, 0.0], [-1.2356, 7.573413, 0.0], [-1.215007, 3.408036, 18.323157]], "positions": [[-0.06743, 6.670937, 14.482805], [2.403137, 10.206898, 14.250548], [1.1688, 8.506337, 15.609397], [-0.068246, 4.408623, 15.414355], [2.404502, 10.311516, 16.709353], [1.168115, 6.217821, 16.537993], [-0.07029, 4.541739, 17.841561], [-0.069879, 8.031372, 17.647172], [2.372711, 2.948693, 0.632088], [2.384824, 6.433689, 0.449368], [1.142136, 4.759987, 1.741351], [-0.085288, 0.68787, 1.599217], [2.384579, 6.575818, 2.878996], [1.163444, 2.490287, 2.725916], [-0.083669, 0.772238, 4.079076], [2.334222, 4.406809, 3.780908], [3.641624, 8.375685, 13.224866], [1.163779, 4.852019, 13.31457], [-0.073465, 2.983354, 12.081577], [-0.075395, 6.573894, 12.080051], [1.147793, 4.833452, 10.884704], [1.140689, 8.349693, 10.902692], [2.39122, 6.665752, 9.683851], [1.158354, 2.611477, 9.91365], [1.154178, 8.419188, 8.4626], [-0.085771, 4.384135, 8.742026], [1.170603, 2.700659, 7.490073], [1.100902, 6.176874, 7.588904], [2.31456, 4.576157, 6.410705], [2.396437, 7.697383, 6.386566], [1.128932, 6.11995, 5.023814], [1.014206, 2.65106, 5.122477], [2.403945, 6.66907, 14.482718], [4.876779, 10.205658, 14.249483], [3.638405, 8.505682, 15.610277], [2.402089, 4.406342, 15.413351], [4.875279, 10.309496, 16.705224], [3.639903, 6.216347, 16.537704], [2.404935, 4.54346, 17.839192], [2.404511, 8.02936, 17.652247], [4.867645, 2.946712, 0.630976], [4.859115, 6.434054, 0.448809], [3.622811, 4.751401, 1.761859], [2.379641, 0.665148, 1.568442], [4.873375, 6.562465, 2.869386], [3.620701, 2.477601, 2.589831], [2.284405, 0.659726, 3.968454], [4.915096, 4.405768, 3.783466], [-1.301023, 8.378402, 13.215317], [3.637312, 4.85285, 13.317316], [2.388083, 2.996854, 12.108335], [2.393731, 6.573525, 12.080298], [3.632572, 4.854503, 10.895372], [3.632549, 8.354204, 10.91286], [4.86857, 6.666176, 9.681917], [3.629693, 2.61442, 10.036186], [3.631948, 8.416564, 8.461587], [2.361455, 4.449502, 8.812917], [3.632738, 2.784562, 7.813335], [3.65999, 6.159646, 7.595167], [4.950452, 4.562939, 6.4052], [4.849952, 8.010562, 6.279971], [3.638071, 6.057347, 5.031219], [3.62063, 2.453217, 5.321948], [4.877354, 6.669427, 14.484095], [-0.071025, 10.205799, 14.249931], [-1.302522, 8.505724, 15.605178], [4.875085, 4.407518, 15.41493], [-0.067215, 10.311506, 16.708874], [-1.302502, 6.21911, 16.545434], [4.880626, 4.539064, 17.844116], [4.877472, 8.029742, 17.644885], [-0.08634, 2.943364, 0.65926], [-0.092982, 6.438948, 0.445844], [6.098489, 4.74532, 1.735526], [4.858668, 0.66468, 1.572926], [-0.099977, 6.55375, 2.869605], [6.072549, 2.480246, 2.730519], [4.954731, 0.634626, 3.991363], [-0.091746, 4.359529, 3.82581], [1.170875, 8.378497, 13.220267], [6.110458, 4.851624, 13.316291], [4.878027, 2.997199, 12.110458], [4.875376, 6.573773, 12.08178], [6.111187, 4.83084, 10.888102], [-1.311182, 8.360691, 10.893512], [-0.087086, 6.634686, 9.676608], [6.098742, 2.605701, 9.915793], [-1.312008, 8.442682, 8.461759], [4.906951, 4.44952, 8.809365], [6.091237, 2.687169, 7.487953], [6.117363, 6.235979, 7.538006], [-0.087725, 4.454858, 6.300909], [-0.075793, 8.038111, 6.28], [6.102286, 6.168835, 5.042538], [6.229691, 2.637537, 5.125042]]}, "relaxed_by_dft_angstrom": {"symbols": ["Co", "Co", "Co", "Co", "Co", "Co", "Co", "Co", "Co", "Co", "Co", "Co", "Co", "Co", "Co", "Co", "Co", "Co", "Co", "Co", "Co", "Co", "Co", "Co", "Co", "Co", "Co", "Co", "Co", "Co", "Co", "Co", "Co", "Co", "Co", "Co", "Co", "Co", "Co", "Co", "Co", "Co", "Co", "Co", "Co", "Co", "Co", "Co", "Co", "Co", "Co", "Co", "Co", "Co", "Co", "Co", "Co", "Co", "Co", "Co", "Co", "Co", "Co", "Ba", "Co", "Co", "Co", "Co", "Co", "Co", "Co", "Co", "Co", "Co", "Co", "Co", "Co", "Co", "Co", "Co", "Co", "Co", "Co", "Co", "Co", "Co", "Co", "Co", "Co", "Co", "Co", "Co", "Co", "Co", "Co", "Co"], "cell": [[7.4136, 0.0, 0.0], [-1.2356, 7.573413, 0.0], [-1.215007, 3.408036, 18.323157]], "positions": [[-0.06737, 6.664472, 14.484966], [2.40355, 10.199537, 14.242535], [1.168192, 8.499073, 15.607106], [-0.068698, 4.405588, 15.408745], [2.405508, 10.30431, 16.711901], [1.169788, 6.214729, 16.53203], [-0.070341, 4.537196, 17.846108], [-0.069426, 8.039572, 17.639455], [2.3681, 2.944129, 0.634381], [2.383359, 6.442405, 0.440259], [1.143723, 4.760013, 1.746769], [-0.085509, 0.699944, 1.603993], [2.38509, 6.569708, 2.887817], [1.168814, 2.503006, 2.727012], [-0.079416, 0.79206, 4.093909], [2.340175, 4.405846, 3.779255], [3.644131, 8.365584, 13.219185], [1.164338, 4.845993, 13.31194], [-0.073326, 2.976697, 12.086144], [-0.07605, 6.57262, 12.082499], [1.147528, 4.826585, 10.883163], [1.138082, 8.338344, 10.893398], [2.392442, 6.654759, 9.670914], [1.157162, 2.611797, 9.933533], [1.150916, 8.427433, 8.448008], [-0.089997, 4.375465, 8.745609], [1.157527, 2.700063, 7.485953], [1.085342, 6.180372, 7.597301], [2.313606, 4.580279, 6.410735], [2.397746, 7.673634, 6.40283], [1.119508, 6.15357, 5.022415], [1.024471, 2.682113, 5.129319], [2.404895, 6.660541, 14.480112], [4.874279, 10.199404, 14.244751], [3.637957, 8.497805, 15.607754], [2.402877, 4.399602, 15.406173], [4.876689, 10.305986, 16.705165], [3.637694, 6.214211, 16.530323], [2.405142, 4.543495, 17.844969], [2.40441, 8.028818, 17.647997], [4.873362, 2.94295, 0.631816], [4.861411, 6.44359, 0.446996], [3.621084, 4.752593, 1.76552], [2.379819, 0.662623, 1.583386], [4.875423, 6.566211, 2.888338], [3.621754, 2.500475, 2.577372], [2.298386, 0.690602, 4.000068], [4.908949, 4.407711, 3.7759], [-1.301443, 8.37171, 13.214364], [3.638205, 4.840865, 13.314979], [2.389483, 2.992548, 12.104002], [2.392448, 6.566952, 12.070083], [3.631137, 4.844101, 10.884193], [3.629035, 8.339929, 10.902629], [4.86625, 6.654657, 9.673015], [3.626261, 2.608458, 10.035621], [3.637365, 8.426097, 8.448015], [2.364553, 4.428674, 8.815203], [3.63564, 2.797003, 7.782666], [3.668016, 6.161772, 7.60679], [4.951729, 4.55823, 6.400332], [4.862921, 8.006514, 6.28519], [3.636445, 6.072395, 5.023531], [3.626061, 2.446381, 5.311553], [4.87725, 6.662451, 14.483602], [-0.06944, 10.199527, 14.244653], [-1.302295, 8.500896, 15.601422], [4.873957, 4.40444, 15.406596], [-0.067991, 10.309157, 16.709477], [-1.303379, 6.213317, 16.547469], [4.880679, 4.534064, 17.846591], [4.876493, 8.039436, 17.63483], [-0.086357, 2.94691, 0.649923], [-0.093548, 6.444237, 0.451123], [6.099729, 4.744409, 1.741446], [4.860456, 0.662822, 1.580493], [-0.098828, 6.562681, 2.879356], [6.066201, 2.486923, 2.732592], [4.945386, 0.662469, 4.020999], [-0.092822, 4.373937, 3.829455], [1.172727, 8.370617, 13.21567], [6.112271, 4.84466, 13.312681], [4.877648, 2.989868, 12.10581], [4.876836, 6.566048, 12.076754], [6.109323, 4.822652, 10.891068], [-1.314419, 8.35457, 10.897331], [-0.088664, 6.627139, 9.674957], [6.093617, 2.605398, 9.934017], [-1.31226, 8.447013, 8.473173], [4.904216, 4.428218, 8.813411], [6.114023, 2.677261, 7.475373], [6.115699, 6.244259, 7.538704], [-0.088971, 4.47201, 6.310896], [-0.091208, 8.041791, 6.285954], [6.099279, 6.193561, 5.039683], [6.231928, 2.658451, 5.126775]]}}, {"cell": "(10-13) twin boundary with one Ba", "site": "in place of one Co, 0.3 Å from site 1, with like sites only 2.33 Å apart, 11 neighbours at 2.48–2.80 Å and the next at 3.30", "energy_from_the_grain_eV": -0.424, "dft_version": "0.2.0", "k_mesh": [5, 4, 2], "energy_eV": -493451.6553752762, "stress_GPa": [[-2.731, -0.0625, 0.0516], [-0.0625, -4.1496, 0.9224], [0.0516, 0.9224, -4.8329]], "total_site_moment_bohr_magnetons": 178.96, "start_made_by": "relaxation in the learned potential PET-OMat", "start_angstrom": {"symbols": ["Co", "Co", "Co", "Co", "Co", "Co", "Co", "Co", "Co", "Co", "Co", "Co", "Co", "Co", "Co", "Co", "Co", "Co", "Co", "Co", "Co", "Co", "Co", "Co", "Co", "Co", "Co", "Co", "Co", "Co", "Co", "Co", "Co", "Co", "Co", "Co", "Co", "Co", "Co", "Co", "Co", "Co", "Co", "Co", "Co", "Co", "Co", "Co", "Co", "Co", "Co", "Co", "Co", "Co", "Co", "Co", "Co", "Co", "Co", "Co", "Co", "Co", "Co", "Co", "Co", "Co", "Co", "Co", "Co", "Co", "Co", "Co", "Co", "Co", "Co", "Co", "Co", "Co", "Co", "Co", "Co", "Co", "Co", "Co", "Co", "Co", "Co", "Co", "Co", "Co", "Ba", "Co", "Co", "Co", "Co", "Co"], "cell": [[7.4136, 0.0, 0.0], [-1.2356, 7.573413, 0.0], [-1.215007, 3.408036, 18.323157]], "positions": [[-0.06437, 6.662866, 14.49956], [2.399183, 10.198272, 14.266674], [1.168946, 8.507635, 15.619221], [-0.067646, 4.40995, 15.431927], [2.403994, 10.322794, 16.724217], [1.168978, 6.230292, 16.562413], [-0.062893, 4.559992, 17.861668], [-0.063227, 8.053195, 17.664151], [2.385322, 2.971248, 0.668391], [2.381799, 6.467845, 0.46589], [1.160048, 4.793051, 1.761206], [-0.079484, 0.699029, 1.602275], [2.378875, 6.609979, 2.900016], [1.148679, 2.506789, 2.726754], [-0.079536, 0.80508, 4.097036], [2.377694, 4.339186, 3.854233], [3.642733, 8.360022, 13.249076], [1.167687, 4.834126, 13.33446], [-0.065315, 2.968853, 12.12336], [-0.06671, 6.547042, 12.098587], [1.165608, 4.782429, 10.912642], [1.157316, 8.336109, 10.906156], [2.378184, 6.57513, 9.704351], [1.138664, 2.574068, 9.904445], [1.157985, 8.377121, 8.483518], [-0.018615, 4.452721, 8.8228], [1.294538, 2.668232, 7.496042], [1.163319, 6.189033, 7.525441], [2.383543, 4.452887, 6.293314], [2.39727, 8.039909, 6.290962], [1.171136, 6.21101, 5.032352], [1.140092, 2.648502, 5.137805], [2.40278, 6.663939, 14.4997], [4.874476, 10.199132, 14.271117], [3.639092, 8.509588, 15.627431], [2.402962, 4.410666, 15.432357], [4.875717, 10.32311, 16.727308], [3.639424, 6.228554, 16.556402], [2.40382, 4.560633, 17.861085], [2.400724, 8.053645, 17.66637], [4.842088, 2.981258, 0.646491], [4.852616, 6.464844, 0.467945], [3.609301, 4.795857, 1.765039], [2.387796, 0.710119, 1.615854], [4.856796, 6.628086, 2.895273], [3.621346, 2.511259, 2.72868], [2.387636, 0.831997, 4.103384], [4.832812, 4.388956, 3.791625], [-1.301407, 8.358793, 13.245634], [3.634958, 4.835638, 13.33318], [2.398267, 2.957858, 12.088031], [2.392684, 6.546845, 12.097413], [3.62218, 4.799179, 10.905521], [3.617942, 8.321564, 10.941063], [4.860229, 6.613352, 9.697783], [3.641543, 2.584945, 9.910209], [3.511323, 8.251808, 8.578012], [2.386858, 4.400123, 8.76718], [3.496765, 2.684281, 7.503224], [3.608745, 6.136295, 7.539921], [4.784946, 4.5672, 6.184254], [4.865094, 7.730893, 6.18117], [3.573687, 6.155552, 4.984425], [3.631745, 2.659443, 5.13829], [4.875967, 6.660385, 14.501128], [-0.064651, 10.197036, 14.265623], [-1.302523, 8.509134, 15.625963], [4.873986, 4.408348, 15.433049], [-0.066033, 10.321357, 16.721171], [-1.301967, 6.227564, 16.556107], [4.875721, 4.564479, 17.864896], [4.875922, 8.049425, 17.666334], [-0.071801, 2.980804, 0.644793], [-0.08157, 6.464835, 0.466114], [6.094796, 4.807318, 1.755253], [4.847291, 0.698056, 1.607153], [-0.077793, 6.629799, 2.896252], [6.093432, 2.499371, 2.619794], [4.85281, 0.809161, 4.095924], [-0.052668, 4.391204, 3.795584], [1.170087, 8.364354, 13.225872], [6.108319, 4.835184, 13.33108], [4.85817, 2.971865, 12.123143], [4.866056, 6.547581, 12.098641], [6.102142, 4.815233, 10.893176], [-1.313916, 8.319822, 10.935708], [-0.063908, 6.591607, 9.70627], [6.098876, 2.595739, 10.090307], [-1.202472, 8.225488, 8.554921], [4.811821, 4.456961, 8.827982], [6.101126, 2.496151, 7.342564], [6.107486, 6.075908, 7.532867], [0.007818, 4.55969, 6.192087], [-0.095554, 8.012418, 6.288424], [6.123991, 6.140042, 4.980413], [6.095039, 2.724854, 4.83936]]}, "relaxed_by_dft_angstrom": {"symbols": ["Co", "Co", "Co", "Co", "Co", "Co", "Co", "Co", "Co", "Co", "Co", "Co", "Co", "Co", "Co", "Co", "Co", "Co", "Co", "Co", "Co", "Co", "Co", "Co", "Co", "Co", "Co", "Co", "Co", "Co", "Co", "Co", "Co", "Co", "Co", "Co", "Co", "Co", "Co", "Co", "Co", "Co", "Co", "Co", "Co", "Co", "Co", "Co", "Co", "Co", "Co", "Co", "Co", "Co", "Co", "Co", "Co", "Co", "Co", "Co", "Co", "Co", "Co", "Co", "Co", "Co", "Co", "Co", "Co", "Co", "Co", "Co", "Co", "Co", "Co", "Co", "Co", "Co", "Co", "Co", "Co", "Co", "Co", "Co", "Co", "Co", "Co", "Co", "Co", "Co", "Ba", "Co", "Co", "Co", "Co", "Co"], "cell": [[7.4136, 0.0, 0.0], [-1.2356, 7.573413, 0.0], [-1.215007, 3.408036, 18.323157]], "positions": [[-0.062585, 6.66279, 14.494448], [2.40057, 10.195801, 14.266963], [1.169, 8.508364, 15.608067], [-0.068511, 4.408938, 15.430941], [2.405226, 10.322316, 16.720334], [1.168664, 6.227937, 16.565369], [-0.063105, 4.558975, 17.859614], [-0.062292, 8.052788, 17.662728], [2.384977, 2.966128, 0.666674], [2.382707, 6.470112, 0.466173], [1.161055, 4.794696, 1.756469], [-0.076888, 0.690006, 1.607609], [2.379709, 6.611015, 2.900657], [1.144944, 2.511534, 2.722357], [-0.077517, 0.824722, 4.111969], [2.37644, 4.335263, 3.85338], [3.645035, 8.350006, 13.25513], [1.169472, 4.832712, 13.33479], [-0.061709, 2.965481, 12.122112], [-0.06411, 6.542926, 12.091925], [1.165108, 4.765547, 10.913671], [1.150294, 8.333779, 10.881753], [2.381429, 6.571193, 9.695455], [1.128501, 2.573132, 9.910228], [1.162829, 8.394571, 8.461312], [-0.037509, 4.441933, 8.832254], [1.289735, 2.684398, 7.499119], [1.158703, 6.205816, 7.5335], [2.382206, 4.469757, 6.291887], [2.380932, 8.04382, 6.288435], [1.17102, 6.217749, 5.03527], [1.166841, 2.643811, 5.151894], [2.40251, 6.66312, 14.494868], [4.875089, 10.194278, 14.272039], [3.63926, 8.507656, 15.628281], [2.4033, 4.408428, 15.435903], [4.87635, 10.318604, 16.732288], [3.640113, 6.226417, 16.554004], [2.405474, 4.560797, 17.859648], [2.400064, 8.052287, 17.667102], [4.842104, 2.986109, 0.648521], [4.852441, 6.460488, 0.474199], [3.609237, 4.797203, 1.764126], [2.387704, 0.714264, 1.614187], [4.858219, 6.627748, 2.905233], [3.624781, 2.516719, 2.720318], [2.387871, 0.838821, 4.096553], [4.83383, 4.37503, 3.791886], [-1.300077, 8.351656, 13.247542], [3.633512, 4.834098, 13.334069], [2.397146, 2.959833, 12.093207], [2.387272, 6.542613, 12.091385], [3.622037, 4.78819, 10.907326], [3.611488, 8.314616, 10.939893], [4.855472, 6.603051, 9.697613], [3.646155, 2.590521, 9.919183], [3.527585, 8.283961, 8.562484], [2.380737, 4.40929, 8.765493], [3.508999, 2.713903, 7.50386], [3.598275, 6.172706, 7.546714], [4.780656, 4.575832, 6.193437], [4.86675, 7.696943, 6.151565], [3.559263, 6.159032, 4.977142], [3.618283, 2.66393, 5.14586], [4.877602, 6.658317, 14.500533], [-0.065001, 10.194726, 14.264866], [-1.302278, 8.506228, 15.624131], [4.874247, 4.403586, 15.437704], [-0.065967, 10.321649, 16.71768], [-1.302145, 6.224905, 16.555719], [4.876335, 4.564775, 17.872333], [4.876743, 8.044985, 17.666958], [-0.070271, 2.983785, 0.647965], [-0.080529, 6.459574, 0.473246], [6.094843, 4.804666, 1.766533], [4.844755, 0.6919, 1.613042], [-0.079084, 6.628348, 2.90597], [6.09318, 2.49305, 2.624406], [4.853777, 0.825421, 4.113287], [-0.0491, 4.375355, 3.794902], [1.173281, 8.364687, 13.209559], [6.109746, 4.829768, 13.330709], [4.853603, 2.967238, 12.123911], [4.865364, 6.540544, 12.102232], [6.09909, 4.795156, 10.896799], [-1.310823, 8.310465, 10.934933], [-0.060632, 6.577527, 9.68399], [6.096022, 2.589438, 10.095186], [-1.213883, 8.25049, 8.540902], [4.824436, 4.451239, 8.831913], [6.10175, 2.47025, 7.327281], [6.107164, 6.093993, 7.543028], [0.009241, 4.556049, 6.20382], [-0.080959, 8.006995, 6.285007], [6.13271, 6.141585, 4.969559], [6.098455, 2.758129, 4.863742]]}}, {"cell": "clean Σ7(0001) twist boundary", "dft_version": "0.2.0", "k_mesh": [5, 5, 2], "energy_eV": -431046.17620130535, "stress_GPa": [[-1.3442, -0.006, 0.0108], [-0.006, -1.329, -0.0313], [0.0108, -0.0313, -3.2466]], "total_site_moment_bohr_magnetons": 160.09, "start_made_by": "relaxation in the learned potential PET-OMat", "start_angstrom": {"symbols": ["Co", "Co", "Co", "Co", "Co", "Co", "Co", "Co", "Co", "Co", "Co", "Co", "Co", "Co", "Co", "Co", "Co", "Co", "Co", "Co", "Co", "Co", "Co", "Co", "Co", "Co", "Co", "Co", "Co", "Co", "Co", "Co", "Co", "Co", "Co", "Co", "Co", "Co", "Co", "Co", "Co", "Co", "Co", "Co", "Co", "Co", "Co", "Co", "Co", "Co", "Co", "Co", "Co", "Co", "Co", "Co", "Co", "Co", "Co", "Co", "Co", "Co", "Co", "Co", "Co", "Co", "Co", "Co", "Co", "Co", "Co", "Co", "Co", "Co", "Co", "Co", "Co", "Co", "Co", "Co", "Co", "Co", "Co", "Co"], "cell": [[6.178, 2.140122, 0.0], [1.2356, 6.420366, 0.0], [1.2356, -3.56687, 24.167073]], "positions": [[3.109958, 3.232717, 21.205928], [8.099019, 4.728176, 19.216501], [3.102737, -1.06841, 21.168282], [1.842533, -1.735277, 19.167559], [4.30839, 1.082923, 21.205928], [3.066512, 0.329176, 19.167559], [5.570951, 3.195693, 21.205928], [4.329766, 2.503778, 19.193029], [5.565366, -1.063092, 21.180393], [5.607125, 4.547676, 19.216501], [6.792076, 1.072266, 21.168282], [5.461155, 0.375604, 19.216501], [8.036886, 3.227232, 21.168282], [6.844653, 2.497068, 19.167559], [0.62075, 0.366037, 1.018913], [8.038783, 4.641519, 23.182431], [1.853599, 2.504658, 1.017459], [1.856845, -1.771724, 23.183884], [3.093213, 4.64079, 1.018913], [3.09092, 0.359794, 23.183884], [4.332936, 6.784751, 1.018913], [4.329766, 2.503778, 23.198662], [4.329766, 2.503778, 1.002681], [4.326596, -1.777195, 23.182431], [5.568612, 4.647761, 1.017459], [5.56632, 0.366766, 23.182431], [6.802687, 6.77928, 1.017459], [6.805933, 2.502897, 23.183884], [0.560513, 0.27938, 4.984842], [5.549575, 1.774838, 2.995415], [1.814879, 2.510487, 5.033784], [0.622646, 1.780323, 3.033061], [3.198378, 4.631952, 4.984842], [1.867456, 3.935289, 3.033061], [3.052408, 0.459879, 4.984842], [3.094166, 6.070648, 3.02095], [4.329766, 2.503778, 5.008314], [3.088582, 1.811862, 2.995415], [5.593021, 4.678379, 5.033784], [4.351142, 3.924633, 2.995415], [6.816999, 6.742833, 5.033784], [5.556796, 6.075965, 3.033061], [1.35106, -1.677017, 15.078952], [6.196111, 0.234161, 17.068379], [4.862754, 3.838095, 15.116598], [3.460077, 3.582513, 17.117321], [7.140845, 2.893567, 15.078952], [5.698824, 2.717583, 17.117321], [3.261794, -0.125582, 15.078952], [1.858566, -0.349718, 17.091851], [6.800966, 5.357274, 15.104486], [4.126539, -1.165478, 17.068379], [2.90772, 2.2982, 15.116598], [7.609048, 4.162406, 17.068379], [5.218825, 1.375039, 15.116598], [3.830398, 1.211237, 17.117321], [2.564355, 4.742569, 11.098894], [6.095178, 0.264987, 13.102449], [4.855951, 3.824851, 11.100347], [3.448776, 3.620003, 13.100996], [7.151322, 2.913273, 11.098894], [5.736941, 2.708625, 13.100996], [3.273622, -0.144509, 11.098894], [1.858566, -0.349718, 13.086218], [6.800966, 5.357274, 11.115126], [5.38591, 5.152064, 13.102449], [2.922591, 2.298931, 11.100347], [1.508211, 2.094282, 13.102449], [5.210756, 1.387552, 11.100347], [3.803581, 1.182705, 13.100996], [2.463421, 4.773394, 7.132964], [7.308473, 6.684573, 9.122391], [4.829134, 3.796319, 7.084023], [3.440708, 3.632517, 9.084745], [1.050484, 0.84515, 7.132964], [5.751812, 2.709356, 9.084745], [4.532993, 6.173033, 7.132964], [1.858566, -0.349718, 9.096857], [6.800966, 5.357274, 7.109492], [5.397738, 5.133138, 9.122391], [2.960709, 2.289972, 7.084023], [1.518688, 2.113989, 9.122391], [5.199456, 1.425042, 7.084023], [3.796779, 1.169461, 9.084745]]}, "relaxed_by_dft_angstrom": {"symbols": ["Co", "Co", "Co", "Co", "Co", "Co", "Co", "Co", "Co", "Co", "Co", "Co", "Co", "Co", "Co", "Co", "Co", "Co", "Co", "Co", "Co", "Co", "Co", "Co", "Co", "Co", "Co", "Co", "Co", "Co", "Co", "Co", "Co", "Co", "Co", "Co", "Co", "Co", "Co", "Co", "Co", "Co", "Co", "Co", "Co", "Co", "Co", "Co", "Co", "Co", "Co", "Co", "Co", "Co", "Co", "Co", "Co", "Co", "Co", "Co", "Co", "Co", "Co", "Co", "Co", "Co", "Co", "Co", "Co", "Co", "Co", "Co", "Co", "Co", "Co", "Co", "Co", "Co", "Co", "Co", "Co", "Co", "Co", "Co"], "cell": [[6.178, 2.140122, 0.0], [1.2356, 6.420366, 0.0], [1.2356, -3.56687, 24.167073]], "positions": [[3.113488, 3.237392, 21.178122], [8.104955, 4.732617, 19.207993], [3.109112, -1.064983, 21.14821], [1.845696, -1.74068, 19.164713], [4.302576, 1.083643, 21.178122], [3.06961, 0.334617, 19.164713], [5.573234, 3.190298, 21.178122], [4.329766, 2.503778, 19.206269], [5.565366, -1.063092, 21.175832], [5.608003, 4.540315, 19.207993], [6.791856, 1.065032, 21.14821], [5.454341, 0.378523, 19.207993], [8.030731, 3.231041, 21.14821], [6.838393, 2.497031, 19.164713], [0.619379, 0.366729, 1.002921], [8.040153, 4.640826, 23.198422], [1.853692, 2.502887, 0.995248], [1.855358, -1.77269, 23.206095], [3.093298, 4.639257, 1.002921], [3.0925, 0.358989, 23.206095], [4.334221, 6.785591, 1.002921], [4.329766, 2.503778, 23.218346], [4.329766, 2.503778, 0.982997], [4.325311, -1.778036, 23.198422], [5.567032, 4.648567, 0.995248], [5.566234, 0.368299, 23.198422], [6.804175, 6.780246, 0.995248], [6.805841, 2.504668, 23.206095], [0.554578, 0.274939, 4.99335], [5.546044, 1.770163, 3.023222], [1.821139, 2.510525, 5.03663], [0.628802, 1.776515, 3.053133], [3.205192, 4.629032, 4.99335], [1.867677, 3.942524, 3.053133], [3.051529, 0.467241, 4.99335], [3.094166, 6.070648, 3.025511], [4.329766, 2.503778, 4.995074], [3.086298, 1.817257, 3.023222], [5.589923, 4.672939, 5.03663], [4.356956, 3.923913, 3.023222], [6.813837, 6.748235, 5.03663], [5.55042, 6.072539, 3.053133], [1.356725, -1.678507, 15.106758], [6.203522, 0.234343, 17.076887], [4.869883, 3.839346, 15.13667], [3.459219, 3.588715, 17.120167], [7.136722, 2.889405, 15.106758], [5.704623, 2.715225, 17.120167], [3.260251, -0.119931, 15.106758], [1.858566, -0.349718, 17.078611], [6.800966, 5.357274, 15.109048], [4.122676, -1.15915, 17.076887], [2.903072, 2.303748, 15.13667], [7.6055, 4.155896, 17.076887], [5.216344, 1.368239, 15.13667], [3.825457, 1.207394, 17.120167], [2.563706, 4.741177, 11.114885], [6.095826, 0.266379, 13.086458], [4.854928, 3.8263, 11.122559], [3.44701, 3.619842, 13.078785], [7.15044, 2.914531, 11.114885], [5.737685, 2.710235, 13.078785], [3.275152, -0.144374, 11.114885], [1.858566, -0.349718, 13.066533], [6.800966, 5.357274, 11.13481], [5.384381, 5.15193, 13.086458], [2.921848, 2.29732, 11.122559], [1.509092, 2.093025, 13.086458], [5.212523, 1.387713, 11.122559], [3.804604, 1.181256, 13.078785], [2.45601, 4.773212, 7.124457], [7.302807, 6.686062, 9.094585], [4.834076, 3.800162, 7.081176], [3.443188, 3.639317, 9.064674], [1.054032, 0.851659, 7.124457], [5.756461, 2.703808, 9.064674], [4.536856, 6.166706, 7.124457], [1.858566, -0.349718, 9.092295], [6.800966, 5.357274, 7.122733], [5.399281, 5.127486, 9.094585], [2.95491, 2.292331, 7.081176], [1.52281, 2.118151, 9.094585], [5.200313, 1.418841, 7.081176], [3.78965, 1.168209, 9.064674]]}}, {"cell": "Σ7(0001) twist boundary with one Ba", "site": "in place of one Co, 0.4 Å from site 1, with like sites only 2.26 Å apart, 10 neighbours at 2.43–2.78 Å and the next at 3.18", "energy_from_the_grain_eV": -0.701, "dft_version": "0.2.0", "k_mesh": [5, 5, 2], "energy_eV": -431873.99494345626, "stress_GPa": [[-5.1532, -0.0008, 0.0216], [-0.0008, -5.1428, 0.0072], [0.0216, 0.0072, -7.2989]], "total_site_moment_bohr_magnetons": 155.93, "start_made_by": "relaxation in the learned potential PET-OMat", "start_angstrom": {"symbols": ["Co", "Co", "Co", "Co", "Co", "Co", "Co", "Co", "Co", "Co", "Co", "Co", "Co", "Co", "Co", "Co", "Co", "Co", "Co", "Co", "Co", "Co", "Co", "Co", "Co", "Co", "Co", "Co", "Ba", "Co", "Co", "Co", "Co", "Co", "Co", "Co", "Co", "Co", "Co", "Co", "Co", "Co", "Co", "Co", "Co", "Co", "Co", "Co", "Co", "Co", "Co", "Co", "Co", "Co", "Co", "Co", "Co", "Co", "Co", "Co", "Co", "Co", "Co", "Co", "Co", "Co", "Co", "Co", "Co", "Co", "Co", "Co", "Co", "Co", "Co", "Co", "Co", "Co", "Co", "Co", "Co", "Co", "Co", "Co"], "cell": [[6.178, 2.140122, 0.0], [1.2356, 6.420366, 0.0], [1.2356, -3.56687, 24.167073]], "positions": [[3.276505, 3.426428, 21.146476], [8.239235, 4.888661, 19.155529], [3.292335, -0.876361, 21.13384], [2.062509, -1.610648, 19.161193], [4.477823, 1.281758, 21.126106], [3.20429, 0.489138, 19.198825], [5.739114, 3.401656, 21.11718], [4.46868, 2.706046, 19.177278], [5.756126, -0.836596, 21.149354], [5.854177, 4.82126, 19.193161], [6.995958, 1.275389, 21.124914], [5.700014, 0.675622, 19.193161], [8.200155, 3.439274, 21.124914], [6.973511, 2.708339, 19.151293], [0.800403, 0.56895, 0.940682], [8.216078, 4.846227, 23.155996], [2.048351, 2.718508, 0.915126], [2.03485, -1.571461, 23.162215], [3.27792, 4.831594, 0.921345], [3.27149, 0.567096, 23.143832], [4.526601, 7.004488, 0.92004], [4.510277, 2.708595, 23.159688], [4.492828, 2.711858, 0.917653], [4.509129, -1.575178, 23.137613], [5.721211, 4.856294, 0.913821], [5.745309, 0.572622, 23.137613], [6.985901, 6.967579, 0.913821], [6.979681, 2.71015, 23.144968], [0.795839, 0.563816, 5.114669], [5.666313, 1.946157, 2.851821], [2.077068, 2.866215, 5.012478], [0.806839, 2.077656, 2.844087], [3.399727, 4.737733, 5.018143], [2.061108, 4.188352, 2.986409], [3.437362, 0.628726, 5.017093], [3.348395, 6.232966, 2.828573], [4.355204, 2.658436, 4.996394], [3.219108, 1.99777, 2.994143], [5.612453, 4.959631, 5.011428], [4.542458, 4.091052, 2.994143], [6.939965, 6.824347, 5.011428], [5.737797, 6.271823, 2.971828], [1.173738, -1.870356, 15.162602], [5.96361, -0.04655, 17.08687], [4.693143, 3.610972, 15.154869], [3.27212, 3.427958, 17.127753], [6.975652, 2.704218, 15.132452], [5.609793, 2.485062, 17.117933], [3.092196, -0.317949, 15.153447], [1.681017, -0.512725, 17.101849], [6.606162, 5.13921, 15.1302], [3.866103, -1.441659, 17.08687], [2.724588, 2.109594, 15.154869], [7.472761, 4.003809, 17.123598], [5.058938, 1.162607, 15.145714], [3.694612, 1.05553, 17.081205], [2.378198, 4.52201, 11.187762], [5.924413, 0.057367, 13.140814], [4.67307, 3.646716, 11.193983], [3.271209, 3.421593, 13.131707], [6.978892, 2.709637, 11.18949], [5.565015, 2.507968, 13.117303], [3.1096, -0.346618, 11.192623], [1.68448, -0.556592, 13.11983], [6.619049, 5.163197, 11.196316], [5.209199, 4.948979, 13.140814], [2.765239, 2.094984, 11.193983], [1.335451, 1.893873, 13.123523], [5.035968, 1.168736, 11.198844], [3.62785, 0.978483, 13.134594], [2.344865, 4.517228, 7.143838], [7.13644, 6.509057, 9.12628], [4.687133, 3.675116, 7.149502], [3.275455, 3.428555, 9.122419], [0.805323, 0.574767, 7.551197], [5.499699, 2.492691, 9.2259], [4.329444, 6.005093, 7.136773], [1.726123, -0.612481, 9.241413], [6.681952, 5.178629, 7.158522], [5.247944, 4.942794, 9.12628], [2.778657, 2.078943, 7.149502], [1.366271, 1.963301, 9.218166], [4.99024, 1.209131, 7.142437], [3.601284, 0.948118, 9.134014]]}, "relaxed_by_dft_angstrom": {"symbols": ["Co", "Co", "Co", "Co", "Co", "Co", "Co", "Co", "Co", "Co", "Co", "Co", "Co", "Co", "Co", "Co", "Co", "Co", "Co", "Co", "Co", "Co", "Co", "Co", "Co", "Co", "Co", "Co", "Ba", "Co", "Co", "Co", "Co", "Co", "Co", "Co", "Co", "Co", "Co", "Co", "Co", "Co", "Co", "Co", "Co", "Co", "Co", "Co", "Co", "Co", "Co", "Co", "Co", "Co", "Co", "Co", "Co", "Co", "Co", "Co", "Co", "Co", "Co", "Co", "Co", "Co", "Co", "Co", "Co", "Co", "Co", "Co", "Co", "Co", "Co", "Co", "Co", "Co", "Co", "Co", "Co", "Co", "Co", "Co"], "cell": [[6.178, 2.140122, 0.0], [1.2356, 6.420366, 0.0], [1.2356, -3.56687, 24.167073]], "positions": [[3.271013, 3.42027, 21.156312], [8.243459, 4.885268, 19.150591], [3.286179, -0.877158, 21.149779], [2.053709, -1.617927, 19.147204], [4.485524, 1.274575, 21.151656], [3.200182, 0.473267, 19.192512], [5.729042, 3.40027, 21.139143], [4.458397, 2.711357, 19.151577], [5.74878, -0.840407, 21.149248], [5.858332, 4.828401, 19.19188], [7.001542, 1.277947, 21.137539], [5.697757, 0.674253, 19.194501], [8.20387, 3.440393, 21.137891], [6.979564, 2.705403, 19.173483], [0.799726, 0.566897, 0.974053], [8.212498, 4.842783, 23.151948], [2.046798, 2.71637, 0.934621], [2.033125, -1.570966, 23.151874], [3.273902, 4.832602, 0.933715], [3.268952, 0.567382, 23.114452], [4.526232, 7.007301, 0.935315], [4.510116, 2.707249, 23.151682], [4.493136, 2.711337, 0.934371], [4.506221, -1.575867, 23.114236], [5.715552, 4.853661, 0.935759], [5.744513, 0.56688, 23.114396], [6.985531, 6.960353, 0.936337], [6.978095, 2.706126, 23.134334], [0.804718, 0.570609, 5.151109], [5.663473, 1.952422, 2.829752], [2.061087, 2.864312, 5.024952], [0.803522, 2.085892, 2.829065], [3.397073, 4.753863, 5.024242], [2.070811, 4.203874, 2.983585], [3.414437, 0.603226, 5.004441], [3.348125, 6.226497, 2.828476], [4.3672, 2.651361, 5.021011], [3.194738, 1.988816, 2.984567], [5.648059, 4.953124, 5.00061], [4.550103, 4.071206, 2.983985], [6.94205, 6.8537, 4.998166], [5.742536, 6.275319, 2.950953], [1.173331, -1.859474, 15.148689], [5.955362, -0.049465, 17.085145], [4.691888, 3.605653, 15.150481], [3.275741, 3.422884, 17.1082], [6.980837, 2.710861, 15.125824], [5.614298, 2.496257, 17.13083], [3.098347, -0.318936, 15.13358], [1.673865, -0.504805, 17.126653], [6.605328, 5.143294, 15.135881], [3.869202, -1.438315, 17.082718], [2.723609, 2.105701, 15.150036], [7.477905, 4.001234, 17.127146], [5.064166, 1.16844, 15.135876], [3.708254, 1.060305, 17.084992], [2.375645, 4.521868, 11.178326], [5.924556, 0.058098, 13.151248], [4.674954, 3.651902, 11.177649], [3.27483, 3.423721, 13.14136], [6.980801, 2.709956, 11.168377], [5.563221, 2.51212, 13.119517], [3.105113, -0.333159, 11.190159], [1.683785, -0.558763, 13.11956], [6.611941, 5.155376, 11.18965], [5.212658, 4.951549, 13.151091], [2.771727, 2.096076, 11.177716], [1.340902, 1.897123, 13.119416], [5.0476, 1.167587, 11.18954], [3.628856, 0.981537, 13.151058], [2.347717, 4.521312, 7.139464], [7.140156, 6.52632, 9.136126], [4.687855, 3.670909, 7.140232], [3.272974, 3.421493, 9.095158], [0.799793, 0.566069, 7.578331], [5.480058, 2.494021, 9.24007], [4.327375, 6.004624, 7.136663], [1.737781, -0.622569, 9.239077], [6.685313, 5.18329, 7.135582], [5.263622, 4.941604, 9.13649], [2.780676, 2.068962, 7.142675], [1.365072, 1.973014, 9.240404], [4.981914, 1.215016, 7.135161], [3.594287, 0.938032, 9.136861]]}}], "run_times": ["r²SCAN lattice constants in the DFT code (2 atoms): 114 s on 16 vCPUs (AMD EPYC).", "r²SCAN equation of state in the DFT code (2 atoms): 35 s on 16 vCPUs (AMD EPYC).", "vibrations with the learned potential PET-OMat (96 atoms): 72 s on 16 vCPUs (AMD EPYC).", "search for sites, and vibrations, with the learned potential PET-OMat, 4 runs (80 to 96 atoms): 87 to 188 s each on 16 vCPUs (AMD EPYC, Intel Xeon).", "r²SCAN relaxation, 11 runs (80 to 96 atoms): 153 to 12,524 s each on 60 vCPUs (AMD EPYC, Intel Xeon).", "search for the boundary's structure with the learned potential PET-OMat, 3 runs (80 to 96 atoms): 78 to 117 s each on 16 vCPUs (Intel Xeon).", "r²SCAN relaxation (84 atoms): 2,105 s on 16 vCPUs (Intel Xeon)."]}